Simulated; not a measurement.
{"material": "Ge in Cu at 750 K", "family": "solutes at the grain boundaries of a chip's metals", "design": {"metal": "Cu", "solute": "Ge", "kelvin": 750}, "subject": "A solute's segregation to high-angle grain boundaries of a metal", "method": "The DFT code: r²SCAN with PAW at 420 eV and Gaussian smearing of 0.2 eV, extrapolated to none, with spin where the host is Ni, and a starting spin on solutes that may keep one. One solute lies in a cube of 108 atoms, or at one of three high-angle boundaries in a periodic bicrystal of 88 to 100. The learned potential PET-OMat (or PET-MAD, for O and F in Ni) picks up to four sites at each, and DFT relaxes them. The boundaries' widths, the harmonic vibrations and the thermal expansion come from such a potential. White and Coghlan's isotherm combines the sites. Each energy is corrected, from DFT's stress, for the strain that the cell would release if the grain could swell or the boundary widen. The boundary's stiffness is the potential's.", "check_against_measurements": {"summary": "Fourteen pairs, eleven in Cu or Ni and one each in Al, Pt and Nb, were compared with tracer diffusion, Auger spectra, microanalysis and boundary energies (among them Divinski and co-workers' on Ag, Bi, Ge and Ni in Cu), whose methods can differ by 0.3 eV, and by 0.9 for Fe in Cu. The change between two solutes, which was tested only in Cu and Ni, was 0.28 eV off, against 0.46 for predicting no change (in Cu alone, 0.27 against 0.34), with 17 of 18 large changes in the right direction, and our values were on average 0.2 eV too strong, and up to 0.5, or 0.7 for Co in Nb, a metal that isn't offered because one of our boundaries in it is unsound. The measured values were about 0.6 of ours, so the error grows with the strength, and none stronger than −1.1 eV was checked outside Fe. In Fe, which isn't offered, ten pairs did worse than predicting no change (0.55 against 0.35). Six more pairs, whose measurements are probably only bounds, came out 0.2 to 0.7 eV stronger than those, and nothing checks a solute in Ag, the deepest site or the added volume. The clean boundaries' energies, which the reports print, failed a check against hot metals (0.92 J/m² in Cu, against 0.63).", "properties": {"free energy of segregation to the boundaries": {"bar": "missed, with an error in a change of 0.28 eV on the fourteen pairs that we picked after seeing the measurements and before calculating, which is just at the bar and beats the 0.46 of predicting no change, and of 0.47 eV, with 12 of 18 large changes in the right direction, under the rules as first written, where predicting no change gives 0.39", "least_change_taken_as_resolved": "0.55 eV"}}, "failed": {"a clean boundary's energy": "an error in a change of 0.60 in the logarithm, against a bar of 0.30 and 0.50 for predicting no change"}}, "limits": "Three ordered boundaries stand for a polycrystal's. The sites fill independently, so solutes neither attract nor repel one another, beyond their own images 7 to 10 Å away. Whether the solute would dissolve or precipitate isn't tested. A site is set aside if the boundary rebuilds around it and stays so without the solute. In the small cell one grain can slide about 1 Å towards a solute. Such sites are kept, and their number is rough. A solute with no preference comes out near −0.05 eV, since the sites that are counted can make several monolayers. A solute with spin starts from one state in each cell, and no lower one is sought. In test cells of non-magnetic metals, of which only Cu's had a grain boundary, other starts lowered none by more than 0.13 eV, except Co in Au (0.7 eV).", "values": [{"property": "volume that one dissolved atom adds", "value": 3.679, "unit": "Å³"}, {"property": "free energy of segregation to the boundaries", "value": -0.381, "unit": "eV"}, {"property": "segregation energy at the deepest site that was calculated", "value": -0.565, "unit": "eV"}], "free_energy_of_segregation_eV_by_kelvin": {"400": -0.411, "500": -0.398, "600": -0.389, "700": -0.383, "800": -0.379, "900": -0.376}, "report": "Cu is fcc here, with a = 3.577 Å and a bulk modulus of 163 GPa.\nIn the grain, Ge (in place of one Cu, 12 neighbours at 2.55 Å and the next at 3.60) changes the volume by +3.68 Å³, or +32% of one Cu atom's. The learned potential PET-OMat relaxed that cell, and r²SCAN's forces on it were too small to ask for a further step.\nThe energy to move one Ge from the grain to each site, without vibrations, so that a negative one attracts it. The learned potential PET-OMat picked and first relaxed these sites, and r²SCAN in the DFT code relaxed them further wherever its forces asked for that. A site's number names a place in that clean boundary, and is the same for every solute in this metal. Its count can take in other sites that are nearly alike.\n  Σ5(210) tilt, clean 1.04 J/m² at 0 K:\n    -0.56 eV, counted as 14.0 sites/nm² (in place of one Cu, 0.0 Å from site 1, with like sites only 2.27 Å apart, 10 neighbours at 2.27–2.71 Å and the next at 3.49)\n    -0.37 eV, counted as 7.0 sites/nm² (in place of one Cu, 0.0 Å from site 3, 12 neighbours at 2.62–2.71 Å and the next at 3.57)\n    -0.27 eV, counted as 14.0 sites/nm² (in place of one Cu, 0.0 Å from site 2, 11 neighbours at 2.46–2.68 Å and the next at 3.35)\n    -0.21 eV, counted as 7.0 sites/nm² (interstitial, 11 neighbours at 2.28–3.05 Å and the next at 3.51)\n  Σ9(221) tilt, clean 0.86 J/m² at 0 K:\n    -0.28 eV, counted as 10.4 sites/nm² (in place of one Cu, 0.0 Å from site 2, with like sites only 2.53 Å apart, 10 neighbours at 2.39–2.55 Å and the next at 3.49)\n    -0.18 eV, counted as 10.4 sites/nm² (in place of one Cu, 0.0 Å from site 5, with like sites only 2.53 Å apart, 11 neighbours at 2.49–2.61 Å and the next at 3.11)\n    -0.13 eV, counted as 10.4 sites/nm² (in place of one Cu, 0.0 Å from site 4, with like sites only 2.53 Å apart, 10 neighbours at 2.37–2.59 Å and the next at 3.04)\n  Σ5(100) twist, clean 0.87 J/m² at 0 K:\n    -0.31 eV, counted as 25.0 sites/nm² (in place of one Cu, 0.1 Å from site 1, with like sites only 2.35 Å apart, 10 neighbours at 2.36–2.66 Å and the next at 3.31)\n    -0.23 eV, counted as 6.3 sites/nm² (in place of one Cu, 0.0 Å from site 2, 12 neighbours at 2.63–2.65 Å and the next at 3.54)\n    -0.10 eV, counted as 25.0 sites/nm² (in place of one Cu, 0.0 Å from site 3, with like sites only 2.49 Å apart, 12 neighbours at 2.48–2.66 Å and the next at 3.53)\n    +0.21 eV, counted as 12.5 sites/nm² (interstitial, 9 neighbours at 2.30–2.55 Å and the next at 3.08)\nTo the three boundaries together, at 750 K and a quarter of a monolayer, the free energy of segregation is -0.38 eV. It would be -0.43 without the vibrations and thermal expansion, which are the learned potential's, on the structures that it relaxed.\nThe isotherm gives every solute a lone atom's energy, even on neighbouring sites. If only every second one could fill where like sites are marked as close, and no site but those listed, the free energy would be -0.34 eV.", "cells": [{"cell": "clean grain", "dft_version": "0.2.0", "k_mesh": [6, 6, 6], "energy_eV": -716173.368090774, "stress_GPa": [[-0.0239, 0.0, -0.0], [0.0, -0.0239, -0.0], [-0.0, -0.0, -0.0239]], "total_site_moment_bohr_magnetons": 0.0, "start_made_by": "the ideal lattice", "start_angstrom": {"symbols": ["Cu", "Cu", "Cu", "Cu", "Cu", "Cu", "Cu", "Cu", "Cu", "Cu", "Cu", "Cu", "Cu", "Cu", "Cu", "Cu", "Cu", "Cu", "Cu", "Cu", "Cu", "Cu", "Cu", "Cu", "Cu", "Cu", "Cu", "Cu", "Cu", "Cu", "Cu", "Cu", "Cu", "Cu", "Cu", "Cu", "Cu", "Cu", "Cu", "Cu", "Cu", "Cu", "Cu", "Cu", "Cu", "Cu", "Cu", "Cu", "Cu", "Cu", "Cu", "Cu", "Cu", "Cu", "Cu", "Cu", "Cu", "Cu", "Cu", "Cu", "Cu", "Cu", "Cu", "Cu", "Cu", "Cu", "Cu", "Cu", "Cu", "Cu", "Cu", "Cu", "Cu", "Cu", "Cu", "Cu", "Cu", "Cu", "Cu", "Cu", "Cu", "Cu", "Cu", "Cu", "Cu", "Cu", "Cu", "Cu", "Cu", "Cu", "Cu", "Cu", "Cu", "Cu", "Cu", "Cu", "Cu", "Cu", "Cu", "Cu", "Cu", "Cu", "Cu", "Cu", "Cu", "Cu", "Cu", "Cu"], "cell": [[10.7304, 0.0, 0.0], [0.0, 10.7304, 0.0], [0.0, 0.0, 10.7304]], "positions": [[0.0, 0.0, 0.0], [0.0, 1.7884, 1.7884], [1.7884, 0.0, 1.7884], [1.7884, 1.7884, 0.0], [0.0, 0.0, 3.5768], [0.0, 1.7884, 5.3652], [1.7884, 0.0, 5.3652], [1.7884, 1.7884, 3.5768], [0.0, 0.0, 7.1536], [0.0, 1.7884, 8.942], [1.7884, 0.0, 8.942], [1.7884, 1.7884, 7.1536], [0.0, 3.5768, 0.0], [0.0, 5.3652, 1.7884], [1.7884, 3.5768, 1.7884], [1.7884, 5.3652, 0.0], [0.0, 3.5768, 3.5768], [0.0, 5.3652, 5.3652], [1.7884, 3.5768, 5.3652], [1.7884, 5.3652, 3.5768], [0.0, 3.5768, 7.1536], [0.0, 5.3652, 8.942], [1.7884, 3.5768, 8.942], [1.7884, 5.3652, 7.1536], [0.0, 7.1536, 0.0], [0.0, 8.942, 1.7884], [1.7884, 7.1536, 1.7884], [1.7884, 8.942, 0.0], [0.0, 7.1536, 3.5768], [0.0, 8.942, 5.3652], [1.7884, 7.1536, 5.3652], [1.7884, 8.942, 3.5768], [0.0, 7.1536, 7.1536], [0.0, 8.942, 8.942], [1.7884, 7.1536, 8.942], [1.7884, 8.942, 7.1536], [3.5768, 0.0, 0.0], [3.5768, 1.7884, 1.7884], [5.3652, 0.0, 1.7884], [5.3652, 1.7884, 0.0], [3.5768, 0.0, 3.5768], [3.5768, 1.7884, 5.3652], [5.3652, 0.0, 5.3652], [5.3652, 1.7884, 3.5768], [3.5768, 0.0, 7.1536], [3.5768, 1.7884, 8.942], [5.3652, 0.0, 8.942], [5.3652, 1.7884, 7.1536], [3.5768, 3.5768, 0.0], [3.5768, 5.3652, 1.7884], [5.3652, 3.5768, 1.7884], [5.3652, 5.3652, 0.0], [3.5768, 3.5768, 3.5768], [3.5768, 5.3652, 5.3652], [5.3652, 3.5768, 5.3652], [5.3652, 5.3652, 3.5768], [3.5768, 3.5768, 7.1536], [3.5768, 5.3652, 8.942], [5.3652, 3.5768, 8.942], [5.3652, 5.3652, 7.1536], [3.5768, 7.1536, 0.0], [3.5768, 8.942, 1.7884], [5.3652, 7.1536, 1.7884], [5.3652, 8.942, 0.0], [3.5768, 7.1536, 3.5768], [3.5768, 8.942, 5.3652], [5.3652, 7.1536, 5.3652], [5.3652, 8.942, 3.5768], [3.5768, 7.1536, 7.1536], [3.5768, 8.942, 8.942], [5.3652, 7.1536, 8.942], [5.3652, 8.942, 7.1536], [7.1536, 0.0, 0.0], [7.1536, 1.7884, 1.7884], [8.942, 0.0, 1.7884], [8.942, 1.7884, 0.0], [7.1536, 0.0, 3.5768], [7.1536, 1.7884, 5.3652], [8.942, 0.0, 5.3652], [8.942, 1.7884, 3.5768], [7.1536, 0.0, 7.1536], [7.1536, 1.7884, 8.942], [8.942, 0.0, 8.942], [8.942, 1.7884, 7.1536], [7.1536, 3.5768, 0.0], [7.1536, 5.3652, 1.7884], [8.942, 3.5768, 1.7884], [8.942, 5.3652, 0.0], [7.1536, 3.5768, 3.5768], [7.1536, 5.3652, 5.3652], [8.942, 3.5768, 5.3652], [8.942, 5.3652, 3.5768], [7.1536, 3.5768, 7.1536], [7.1536, 5.3652, 8.942], [8.942, 3.5768, 8.942], [8.942, 5.3652, 7.1536], [7.1536, 7.1536, 0.0], [7.1536, 8.942, 1.7884], [8.942, 7.1536, 1.7884], [8.942, 8.942, 0.0], [7.1536, 7.1536, 3.5768], [7.1536, 8.942, 5.3652], [8.942, 7.1536, 5.3652], [8.942, 8.942, 3.5768], [7.1536, 7.1536, 7.1536], [7.1536, 8.942, 8.942], [8.942, 7.1536, 8.942], [8.942, 8.942, 7.1536]]}, "relaxed_by_dft_angstrom": {"symbols": ["Cu", "Cu", "Cu", "Cu", "Cu", "Cu", "Cu", "Cu", "Cu", "Cu", "Cu", "Cu", "Cu", "Cu", "Cu", "Cu", "Cu", "Cu", "Cu", "Cu", "Cu", "Cu", "Cu", "Cu", "Cu", "Cu", "Cu", "Cu", "Cu", "Cu", "Cu", "Cu", "Cu", "Cu", "Cu", "Cu", "Cu", "Cu", "Cu", "Cu", "Cu", "Cu", "Cu", "Cu", "Cu", "Cu", "Cu", "Cu", "Cu", "Cu", "Cu", "Cu", "Cu", "Cu", "Cu", "Cu", "Cu", "Cu", "Cu", "Cu", "Cu", "Cu", "Cu", "Cu", "Cu", "Cu", "Cu", "Cu", "Cu", "Cu", "Cu", "Cu", "Cu", "Cu", "Cu", "Cu", "Cu", "Cu", "Cu", "Cu", "Cu", "Cu", "Cu", "Cu", "Cu", "Cu", "Cu", "Cu", "Cu", "Cu", "Cu", "Cu", "Cu", "Cu", "Cu", "Cu", "Cu", "Cu", "Cu", "Cu", "Cu", "Cu", "Cu", "Cu", "Cu", "Cu", "Cu", "Cu"], "cell": [[10.7304, 0.0, 0.0], [0.0, 10.7304, 0.0], [0.0, 0.0, 10.7304]], "positions": [[-0.0, -0.0, -0.0], [-0.0, 1.7884, 1.7884], [1.7884, -0.0, 1.7884], [1.7884, 1.7884, -0.0], [-0.0, -0.0, 3.5768], [-0.0, 1.7884, 5.3652], [1.7884, -0.0, 5.3652], [1.7884, 1.7884, 3.5768], [-0.0, -0.0, 7.1536], [-0.0, 1.7884, 8.942], [1.7884, -0.0, 8.942], [1.7884, 1.7884, 7.1536], [-0.0, 3.5768, -0.0], [-0.0, 5.3652, 1.7884], [1.7884, 3.5768, 1.7884], [1.7884, 5.3652, -0.0], [-0.0, 3.5768, 3.5768], [-0.0, 5.3652, 5.3652], [1.7884, 3.5768, 5.3652], [1.7884, 5.3652, 3.5768], [-0.0, 3.5768, 7.1536], [-0.0, 5.3652, 8.942], [1.7884, 3.5768, 8.942], [1.7884, 5.3652, 7.1536], [-0.0, 7.1536, -0.0], [-0.0, 8.942, 1.7884], [1.7884, 7.1536, 1.7884], [1.7884, 8.942, -0.0], [-0.0, 7.1536, 3.5768], [-0.0, 8.942, 5.3652], [1.7884, 7.1536, 5.3652], [1.7884, 8.942, 3.5768], [-0.0, 7.1536, 7.1536], [-0.0, 8.942, 8.942], [1.7884, 7.1536, 8.942], [1.7884, 8.942, 7.1536], [3.5768, -0.0, -0.0], [3.5768, 1.7884, 1.7884], [5.3652, -0.0, 1.7884], [5.3652, 1.7884, -0.0], [3.5768, -0.0, 3.5768], [3.5768, 1.7884, 5.3652], [5.3652, -0.0, 5.3652], [5.3652, 1.7884, 3.5768], [3.5768, -0.0, 7.1536], [3.5768, 1.7884, 8.942], [5.3652, -0.0, 8.942], [5.3652, 1.7884, 7.1536], [3.5768, 3.5768, -0.0], [3.5768, 5.3652, 1.7884], [5.3652, 3.5768, 1.7884], [5.3652, 5.3652, -0.0], [3.5768, 3.5768, 3.5768], [3.5768, 5.3652, 5.3652], [5.3652, 3.5768, 5.3652], [5.3652, 5.3652, 3.5768], [3.5768, 3.5768, 7.1536], [3.5768, 5.3652, 8.942], [5.3652, 3.5768, 8.942], [5.3652, 5.3652, 7.1536], [3.5768, 7.1536, -0.0], [3.5768, 8.942, 1.7884], [5.3652, 7.1536, 1.7884], [5.3652, 8.942, -0.0], [3.5768, 7.1536, 3.5768], [3.5768, 8.942, 5.3652], [5.3652, 7.1536, 5.3652], [5.3652, 8.942, 3.5768], [3.5768, 7.1536, 7.1536], [3.5768, 8.942, 8.942], [5.3652, 7.1536, 8.942], [5.3652, 8.942, 7.1536], [7.1536, -0.0, -0.0], [7.1536, 1.7884, 1.7884], [8.942, -0.0, 1.7884], [8.942, 1.7884, -0.0], [7.1536, -0.0, 3.5768], [7.1536, 1.7884, 5.3652], [8.942, -0.0, 5.3652], [8.942, 1.7884, 3.5768], [7.1536, -0.0, 7.1536], [7.1536, 1.7884, 8.942], [8.942, -0.0, 8.942], [8.942, 1.7884, 7.1536], [7.1536, 3.5768, -0.0], [7.1536, 5.3652, 1.7884], [8.942, 3.5768, 1.7884], [8.942, 5.3652, -0.0], [7.1536, 3.5768, 3.5768], [7.1536, 5.3652, 5.3652], [8.942, 3.5768, 5.3652], [8.942, 5.3652, 3.5768], [7.1536, 3.5768, 7.1536], [7.1536, 5.3652, 8.942], [8.942, 3.5768, 8.942], [8.942, 5.3652, 7.1536], [7.1536, 7.1536, -0.0], [7.1536, 8.942, 1.7884], [8.942, 7.1536, 1.7884], [8.942, 8.942, -0.0], [7.1536, 7.1536, 3.5768], [7.1536, 8.942, 5.3652], [8.942, 7.1536, 5.3652], [8.942, 8.942, 3.5768], [7.1536, 7.1536, 7.1536], [7.1536, 8.942, 8.942], [8.942, 7.1536, 8.942], [8.942, 8.942, 7.1536]]}}, {"cell": "grain with one Ge", "site": "in place of one Cu, 12 neighbours at 2.55 Å and the next at 3.60", "energy_from_the_grain_eV": 0.0, "k_mesh": [6, 6, 6], "energy_eV": -713844.946356024, "stress_GPa": [[-0.5098, -0.0, -0.0], [-0.0, -0.5098, -0.0], [-0.0, -0.0, -0.5098]], "total_site_moment_bohr_magnetons": 0.0, "start_made_by": "relaxation in the learned potential PET-OMat", "start_angstrom": {"symbols": ["Ge", "Cu", "Cu", "Cu", "Cu", "Cu", "Cu", "Cu", "Cu", "Cu", "Cu", "Cu", "Cu", "Cu", "Cu", "Cu", "Cu", "Cu", "Cu", "Cu", "Cu", "Cu", "Cu", "Cu", "Cu", "Cu", "Cu", "Cu", "Cu", "Cu", "Cu", "Cu", "Cu", "Cu", "Cu", "Cu", "Cu", "Cu", "Cu", "Cu", "Cu", "Cu", "Cu", "Cu", "Cu", "Cu", "Cu", "Cu", "Cu", "Cu", "Cu", "Cu", "Cu", "Cu", "Cu", "Cu", "Cu", "Cu", "Cu", "Cu", "Cu", "Cu", "Cu", "Cu", "Cu", "Cu", "Cu", "Cu", "Cu", "Cu", "Cu", "Cu", "Cu", "Cu", "Cu", "Cu", "Cu", "Cu", "Cu", "Cu", "Cu", "Cu", "Cu", "Cu", "Cu", "Cu", "Cu", "Cu", "Cu", "Cu", "Cu", "Cu", "Cu", "Cu", "Cu", "Cu", "Cu", "Cu", "Cu", "Cu", "Cu", "Cu", "Cu", "Cu", "Cu", "Cu", "Cu", "Cu"], "cell": [[10.7304, 0.0, 0.0], [0.0, 10.7304, 0.0], [0.0, 0.0, 10.7304]], "positions": [[0.001142, 0.002503, 0.005775], [0.001142, 1.808742, 1.812014], [1.80738, 0.002503, 1.812014], [1.80738, 1.808742, 0.005775], [0.001142, 0.002503, 3.603905], [0.001142, 1.797145, 5.370975], [1.795783, 0.002503, 5.370975], [1.793419, 1.794781, 3.587956], [0.001142, 0.002503, 7.138045], [0.001142, 1.808742, 8.929936], [1.80738, 0.002503, 8.929936], [1.793419, 1.794781, 7.153994], [0.001142, 3.600634, 0.005775], [0.001142, 5.367703, 1.800416], [1.793419, 3.584685, 1.798053], [1.795783, 5.367703, 0.005775], [0.001142, 3.583036, 3.586308], [0.001142, 5.367703, 5.370975], [1.79188, 3.582156, 5.370975], [1.79188, 5.367703, 3.585428], [0.001142, 3.583036, 7.155643], [0.001142, 5.367703, 8.941534], [1.793419, 3.584685, 8.943898], [1.79188, 5.367703, 7.156523], [0.001142, 7.134773, 0.005775], [0.001142, 8.926664, 1.812014], [1.793419, 7.150722, 1.798053], [1.80738, 8.926664, 0.005775], [0.001142, 7.152371, 3.586308], [0.001142, 8.938262, 5.370975], [1.79188, 7.153251, 5.370975], [1.793419, 8.940626, 3.587956], [0.001142, 7.152371, 7.155643], [0.001142, 8.926664, 8.929936], [1.793419, 7.150722, 8.943898], [1.793419, 8.940626, 7.153994], [3.599272, 0.002503, 0.005775], [3.583323, 1.794781, 1.798053], [5.366342, 0.002503, 1.800416], [5.366342, 1.797145, 0.005775], [3.581674, 0.002503, 3.586308], [3.580794, 1.793241, 5.370975], [5.366342, 0.002503, 5.370975], [5.366342, 1.793241, 3.585428], [3.581674, 0.002503, 7.155643], [3.583323, 1.794781, 8.943898], [5.366342, 0.002503, 8.941534], [5.366342, 1.793241, 7.156523], [3.581674, 3.583036, 0.005775], [3.580794, 5.367703, 1.796513], [5.366342, 3.582156, 1.796513], [5.366342, 5.367703, 0.005775], [3.580596, 3.581958, 3.585229], [3.579748, 5.367703, 5.370975], [5.366342, 3.58111, 5.370975], [5.366342, 5.367703, 3.584382], [3.580596, 3.581958, 7.156721], [3.580794, 5.367703, 8.945437], [5.366342, 3.582156, 8.945437], [5.366342, 5.367703, 7.157568], [3.581674, 7.152371, 0.005775], [3.583323, 8.940626, 1.798053], [5.366342, 7.153251, 1.796513], [5.366342, 8.938262, 0.005775], [3.580596, 7.153449, 3.585229], [3.580794, 8.942165, 5.370975], [5.366342, 7.154296, 5.370975], [5.366342, 8.942165, 3.585428], [3.580596, 7.153449, 7.156721], [3.583323, 8.940626, 8.943898], [5.366342, 7.153251, 8.945437], [5.366342, 8.942165, 7.156523], [7.133411, 0.002503, 0.005775], [7.14936, 1.794781, 1.798053], [8.925303, 0.002503, 1.812014], [8.925303, 1.808742, 0.005775], [7.151009, 0.002503, 3.586308], [7.151889, 1.793241, 5.370975], [8.9369, 0.002503, 5.370975], [8.939264, 1.794781, 3.587956], [7.151009, 0.002503, 7.155643], [7.14936, 1.794781, 8.943898], [8.925303, 0.002503, 8.929936], [8.939264, 1.794781, 7.153994], [7.151009, 3.583036, 0.005775], [7.151889, 5.367703, 1.796513], [8.939264, 3.584685, 1.798053], [8.9369, 5.367703, 0.005775], [7.152087, 3.581958, 3.585229], [7.152935, 5.367703, 5.370975], [8.940803, 3.582156, 5.370975], [8.940803, 5.367703, 3.585428], [7.152087, 3.581958, 7.156721], [7.151889, 5.367703, 8.945437], [8.939264, 3.584685, 8.943898], [8.940803, 5.367703, 7.156523], [7.151009, 7.152371, 0.005775], [7.14936, 8.940626, 1.798053], [8.939264, 7.150722, 1.798053], [8.925303, 8.926664, 0.005775], [7.152087, 7.153449, 3.585229], [7.151889, 8.942165, 5.370975], [8.940803, 7.153251, 5.370975], [8.939264, 8.940626, 3.587956], [7.152087, 7.153449, 7.156721], [7.14936, 8.940626, 8.943898], [8.939264, 7.150722, 8.943898], [8.939264, 8.940626, 7.153994]]}, "relaxed_by_dft_angstrom": {"symbols": ["Ge", "Cu", "Cu", "Cu", "Cu", "Cu", "Cu", "Cu", "Cu", "Cu", "Cu", "Cu", "Cu", "Cu", "Cu", "Cu", "Cu", "Cu", "Cu", "Cu", "Cu", "Cu", "Cu", "Cu", "Cu", "Cu", "Cu", "Cu", "Cu", "Cu", "Cu", "Cu", "Cu", "Cu", "Cu", "Cu", "Cu", "Cu", "Cu", "Cu", "Cu", "Cu", "Cu", "Cu", "Cu", "Cu", "Cu", "Cu", "Cu", "Cu", "Cu", "Cu", "Cu", "Cu", "Cu", "Cu", "Cu", "Cu", "Cu", "Cu", "Cu", "Cu", "Cu", "Cu", "Cu", "Cu", "Cu", "Cu", "Cu", "Cu", "Cu", "Cu", "Cu", "Cu", "Cu", "Cu", "Cu", "Cu", "Cu", "Cu", "Cu", "Cu", "Cu", "Cu", "Cu", "Cu", "Cu", "Cu", "Cu", "Cu", "Cu", "Cu", "Cu", "Cu", "Cu", "Cu", "Cu", "Cu", "Cu", "Cu", "Cu", "Cu", "Cu", "Cu", "Cu", "Cu", "Cu", "Cu"], "cell": [[10.7304, 0.0, 0.0], [0.0, 10.7304, 0.0], [0.0, 0.0, 10.7304]], "positions": [[0.001142, 0.002503, 0.005775], [0.001142, 1.808742, 1.812014], [1.80738, 0.002503, 1.812014], [1.80738, 1.808742, 0.005775], [0.001142, 0.002503, 3.603905], [0.001142, 1.797145, 5.370975], [1.795783, 0.002503, 5.370975], [1.793419, 1.794781, 3.587956], [0.001142, 0.002503, 7.138045], [0.001142, 1.808742, 8.929936], [1.80738, 0.002503, 8.929936], [1.793419, 1.794781, 7.153994], [0.001142, 3.600634, 0.005775], [0.001142, 5.367703, 1.800416], [1.793419, 3.584685, 1.798053], [1.795783, 5.367703, 0.005775], [0.001142, 3.583036, 3.586308], [0.001142, 5.367703, 5.370975], [1.79188, 3.582156, 5.370975], [1.79188, 5.367703, 3.585428], [0.001142, 3.583036, 7.155643], [0.001142, 5.367703, 8.941534], [1.793419, 3.584685, 8.943898], [1.79188, 5.367703, 7.156523], [0.001142, 7.134773, 0.005775], [0.001142, 8.926664, 1.812014], [1.793419, 7.150722, 1.798053], [1.80738, 8.926664, 0.005775], [0.001142, 7.152371, 3.586308], [0.001142, 8.938262, 5.370975], [1.79188, 7.153251, 5.370975], [1.793419, 8.940626, 3.587956], [0.001142, 7.152371, 7.155643], [0.001142, 8.926664, 8.929936], [1.793419, 7.150722, 8.943898], [1.793419, 8.940626, 7.153994], [3.599272, 0.002503, 0.005775], [3.583323, 1.794781, 1.798053], [5.366342, 0.002503, 1.800416], [5.366342, 1.797145, 0.005775], [3.581674, 0.002503, 3.586308], [3.580794, 1.793241, 5.370975], [5.366342, 0.002503, 5.370975], [5.366342, 1.793241, 3.585428], [3.581674, 0.002503, 7.155643], [3.583323, 1.794781, 8.943898], [5.366342, 0.002503, 8.941534], [5.366342, 1.793241, 7.156523], [3.581674, 3.583036, 0.005775], [3.580794, 5.367703, 1.796513], [5.366342, 3.582156, 1.796513], [5.366342, 5.367703, 0.005775], [3.580596, 3.581958, 3.585229], [3.579748, 5.367703, 5.370975], [5.366342, 3.58111, 5.370975], [5.366342, 5.367703, 3.584382], [3.580596, 3.581958, 7.156721], [3.580794, 5.367703, 8.945437], [5.366342, 3.582156, 8.945437], [5.366342, 5.367703, 7.157568], [3.581674, 7.152371, 0.005775], [3.583323, 8.940626, 1.798053], [5.366342, 7.153251, 1.796513], [5.366342, 8.938262, 0.005775], [3.580596, 7.153449, 3.585229], [3.580794, 8.942165, 5.370975], [5.366342, 7.154296, 5.370975], [5.366342, 8.942165, 3.585428], [3.580596, 7.153449, 7.156721], [3.583323, 8.940626, 8.943898], [5.366342, 7.153251, 8.945437], [5.366342, 8.942165, 7.156523], [7.133411, 0.002503, 0.005775], [7.14936, 1.794781, 1.798053], [8.925303, 0.002503, 1.812014], [8.925303, 1.808742, 0.005775], [7.151009, 0.002503, 3.586308], [7.151889, 1.793241, 5.370975], [8.9369, 0.002503, 5.370975], [8.939264, 1.794781, 3.587956], [7.151009, 0.002503, 7.155643], [7.14936, 1.794781, 8.943898], [8.925303, 0.002503, 8.929936], [8.939264, 1.794781, 7.153994], [7.151009, 3.583036, 0.005775], [7.151889, 5.367703, 1.796513], [8.939264, 3.584685, 1.798053], [8.9369, 5.367703, 0.005775], [7.152087, 3.581958, 3.585229], [7.152935, 5.367703, 5.370975], [8.940804, 3.582156, 5.370975], [8.940804, 5.367703, 3.585428], [7.152087, 3.581958, 7.156721], [7.151889, 5.367703, 8.945437], [8.939264, 3.584685, 8.943898], [8.940804, 5.367703, 7.156523], [7.151009, 7.152371, 0.005775], [7.14936, 8.940626, 1.798053], [8.939264, 7.150722, 1.798053], [8.925303, 8.926664, 0.005775], [7.152087, 7.153449, 3.585229], [7.151889, 8.942165, 5.370975], [8.940804, 7.153251, 5.370975], [8.939264, 8.940626, 3.587956], [7.152087, 7.153449, 7.156721], [7.14936, 8.940626, 8.943898], [8.939264, 7.150722, 8.943898], [8.939264, 8.940626, 7.153994]]}}, {"cell": "clean Σ5(210) tilt boundary", "dft_version": "0.2.0", "k_mesh": [5, 4, 2], "energy_eV": -583541.2245810655, "stress_GPa": [[1.6863, 0.0022, -0.0422], [0.0022, 2.2322, -0.0148], [-0.0422, -0.0148, 0.4077]], "total_site_moment_bohr_magnetons": 0.0, "start_made_by": "relaxation in the learned potential PET-OMat", "start_angstrom": {"symbols": ["Cu", "Cu", "Cu", "Cu", "Cu", "Cu", "Cu", "Cu", "Cu", "Cu", "Cu", "Cu", "Cu", "Cu", "Cu", "Cu", "Cu", "Cu", "Cu", "Cu", "Cu", "Cu", "Cu", "Cu", "Cu", "Cu", "Cu", "Cu", "Cu", "Cu", "Cu", "Cu", "Cu", "Cu", "Cu", "Cu", "Cu", "Cu", "Cu", "Cu", "Cu", "Cu", "Cu", "Cu", "Cu", "Cu", "Cu", "Cu", "Cu", "Cu", "Cu", "Cu", "Cu", "Cu", "Cu", "Cu", "Cu", "Cu", "Cu", "Cu", "Cu", "Cu", "Cu", "Cu", "Cu", "Cu", "Cu", "Cu", "Cu", "Cu", "Cu", "Cu", "Cu", "Cu", "Cu", "Cu", "Cu", "Cu", "Cu", "Cu", "Cu", "Cu", "Cu", "Cu", "Cu", "Cu", "Cu", "Cu"], "cell": [[7.1536, 0.0, 0.0], [0.0, 7.997968, -0.0], [1.758593, 0.866447, 18.300013]], "positions": [[3.562939, 0.94351, 14.136372], [5.345896, 2.512504, 15.267033], [3.558247, 4.099285, 15.811182], [3.557075, 1.659672, 16.693875], [5.344671, 3.305756, 17.542357], [7.162472, 0.019972, 0.011272], [1.796867, 1.599619, 0.7802], [3.584463, 3.245703, 1.628682], [3.583291, 0.806091, 2.511375], [1.795642, 2.392871, 3.055524], [1.790199, 7.960849, 4.186185], [5.35631, 2.478692, 12.999108], [3.5673, 4.066663, 12.468196], [3.568505, 1.630725, 11.571535], [5.35801, 3.269943, 10.727348], [1.781552, 0.850951, 9.980081], [3.570769, 2.452688, 9.161279], [5.359986, 4.054424, 8.342476], [1.783528, 1.635432, 7.595209], [3.573033, 3.27465, 6.751022], [3.574239, 0.838712, 5.854361], [1.785228, 2.426683, 5.32345], [5.351339, 4.942494, 14.136372], [7.134296, 6.511488, 15.267033], [5.346647, 8.098268, 15.811182], [5.345475, 5.658656, 16.693875], [7.133071, 7.30474, 17.542357], [1.797272, 4.018956, 0.011272], [3.585267, 5.598603, 0.7802], [5.372863, 7.244687, 1.628682], [5.371691, 4.805074, 2.511375], [3.584042, 6.391855, 3.055524], [3.578599, 3.961865, 4.186185], [7.14471, 6.477676, 12.999108], [5.3557, 8.065647, 12.468196], [5.356905, 5.629709, 11.571535], [7.14641, 7.268927, 10.727348], [3.569952, 4.849935, 9.980081], [5.359169, 6.451671, 9.161279], [7.148386, 8.053408, 8.342476], [3.571928, 5.634416, 7.595209], [5.361433, 7.273634, 6.751022], [5.362639, 4.837696, 5.854361], [3.573628, 6.425667, 5.32345], [7.139739, 0.94351, 14.136372], [1.769096, 2.512504, 15.267033], [7.135047, 4.099285, 15.811182], [7.133875, 1.659672, 16.693875], [1.767871, 3.305756, 17.542357], [3.585672, 0.019972, 0.011272], [5.373667, 1.599619, 0.7802], [7.161263, 3.245703, 1.628682], [7.160091, 0.806091, 2.511375], [5.372442, 2.392871, 3.055524], [5.366999, 7.960849, 4.186185], [1.77951, 2.478692, 12.999108], [7.1441, 4.066663, 12.468196], [7.145305, 1.630725, 11.571535], [1.78121, 3.269943, 10.727348], [5.358352, 0.850951, 9.980081], [7.147569, 2.452688, 9.161279], [1.783186, 4.054424, 8.342476], [5.360328, 1.635432, 7.595209], [7.149833, 3.27465, 6.751022], [7.151039, 0.838712, 5.854361], [5.362028, 2.426683, 5.32345], [1.774539, 4.942494, 14.136372], [3.557496, 6.511488, 15.267033], [1.769847, 8.098268, 15.811182], [1.768675, 5.658656, 16.693875], [3.556271, 7.30474, 17.542357], [5.374072, 4.018956, 0.011272], [7.162067, 5.598603, 0.7802], [1.796063, 7.244687, 1.628682], [1.794891, 4.805074, 2.511375], [7.160842, 6.391855, 3.055524], [7.155399, 3.961865, 4.186185], [3.56791, 6.477676, 12.999108], [1.7789, 8.065647, 12.468196], [1.780105, 5.629709, 11.571535], [3.56961, 7.268927, 10.727348], [7.146752, 4.849935, 9.980081], [1.782369, 6.451671, 9.161279], [3.571586, 8.053408, 8.342476], [7.148728, 5.634416, 7.595209], [1.784633, 7.273634, 6.751022], [1.785839, 4.837696, 5.854361], [7.150428, 6.425667, 5.32345]]}, "relaxed_by_dft_angstrom": {"symbols": ["Cu", "Cu", "Cu", "Cu", "Cu", "Cu", "Cu", "Cu", "Cu", "Cu", "Cu", "Cu", "Cu", "Cu", "Cu", "Cu", "Cu", "Cu", "Cu", "Cu", "Cu", "Cu", "Cu", "Cu", "Cu", "Cu", "Cu", "Cu", "Cu", "Cu", "Cu", "Cu", "Cu", "Cu", "Cu", "Cu", "Cu", "Cu", "Cu", "Cu", "Cu", "Cu", "Cu", "Cu", "Cu", "Cu", "Cu", "Cu", "Cu", "Cu", "Cu", "Cu", "Cu", "Cu", "Cu", "Cu", "Cu", "Cu", "Cu", "Cu", "Cu", "Cu", "Cu", "Cu", "Cu", "Cu", "Cu", "Cu", "Cu", "Cu", "Cu", "Cu", "Cu", "Cu", "Cu", "Cu", "Cu", "Cu", "Cu", "Cu", "Cu", "Cu", "Cu", "Cu", "Cu", "Cu", "Cu", "Cu"], "cell": [[7.1536, 0.0, 0.0], [0.0, 7.997968, 0.0], [1.758593, 0.866447, 18.300013]], "positions": [[3.562939, 0.94351, 14.136372], [5.345896, 2.512504, 15.267033], [3.558247, 4.099284, 15.811182], [3.557075, 1.659672, 16.693875], [5.344671, 3.305756, 17.542357], [7.162473, 0.019972, 0.011272], [1.796867, 1.599619, 0.7802], [3.584463, 3.245703, 1.628682], [3.583291, 0.806091, 2.511375], [1.795642, 2.392871, 3.055524], [1.790199, 7.960849, 4.186185], [5.35631, 2.478692, 12.999108], [3.5673, 4.066663, 12.468196], [3.568505, 1.630725, 11.571535], [5.35801, 3.269943, 10.727348], [1.781552, 0.850951, 9.980081], [3.570769, 2.452687, 9.161279], [5.359986, 4.054424, 8.342476], [1.783528, 1.635432, 7.595209], [3.573033, 3.27465, 6.751022], [3.574239, 0.838712, 5.854361], [1.785228, 2.426683, 5.32345], [5.351339, 4.942494, 14.136372], [7.134296, 6.511488, 15.267033], [5.346647, 8.098268, 15.811182], [5.345475, 5.658656, 16.693875], [7.133071, 7.30474, 17.542357], [1.797273, 4.018956, 0.011272], [3.585267, 5.598603, 0.7802], [5.372863, 7.244687, 1.628682], [5.371691, 4.805075, 2.511375], [3.584042, 6.391855, 3.055524], [3.578599, 3.961865, 4.186185], [7.14471, 6.477676, 12.999108], [5.3557, 8.065647, 12.468196], [5.356905, 5.629709, 11.571535], [7.14641, 7.268927, 10.727348], [3.569952, 4.849935, 9.980081], [5.359169, 6.451672, 9.161279], [7.148386, 8.053408, 8.342476], [3.571928, 5.634416, 7.595209], [5.361433, 7.273634, 6.751022], [5.362639, 4.837696, 5.854361], [3.573628, 6.425667, 5.32345], [7.139739, 0.94351, 14.136372], [1.769096, 2.512504, 15.267033], [7.135047, 4.099284, 15.811182], [7.133875, 1.659672, 16.693875], [1.767871, 3.305756, 17.542357], [3.585673, 0.019972, 0.011272], [5.373667, 1.599619, 0.7802], [7.161263, 3.245703, 1.628682], [7.160091, 0.806091, 2.511375], [5.372442, 2.392871, 3.055524], [5.366999, 7.960849, 4.186185], [1.77951, 2.478692, 12.999108], [7.1441, 4.066663, 12.468196], [7.145305, 1.630725, 11.571535], [1.78121, 3.269943, 10.727348], [5.358352, 0.850951, 9.980081], [7.147569, 2.452687, 9.161279], [1.783186, 4.054424, 8.342476], [5.360328, 1.635432, 7.595209], [7.149833, 3.27465, 6.751022], [7.151039, 0.838712, 5.854361], [5.362028, 2.426683, 5.32345], [1.774539, 4.942494, 14.136372], [3.557496, 6.511488, 15.267033], [1.769847, 8.098268, 15.811182], [1.768675, 5.658656, 16.693875], [3.556271, 7.30474, 17.542357], [5.374073, 4.018956, 0.011272], [7.162067, 5.598603, 0.7802], [1.796063, 7.244687, 1.628682], [1.794891, 4.805075, 2.511375], [7.160842, 6.391855, 3.055524], [7.155399, 3.961865, 4.186185], [3.56791, 6.477676, 12.999108], [1.7789, 8.065647, 12.468196], [1.780105, 5.629709, 11.571535], [3.56961, 7.268927, 10.727348], [7.146752, 4.849935, 9.980081], [1.782369, 6.451672, 9.161279], [3.571586, 8.053408, 8.342476], [7.148728, 5.634416, 7.595209], [1.784633, 7.273634, 6.751022], [1.785839, 4.837696, 5.854361], [7.150428, 6.425667, 5.32345]]}}, {"cell": "Σ5(210) tilt boundary with one Ge", "site": "in place of one Cu, 0.0 Å from site 1, with like sites only 2.27 Å apart, 10 neighbours at 2.27–2.71 Å and the next at 3.49", "energy_from_the_grain_eV": -0.565, "k_mesh": [5, 4, 2], "energy_eV": -581213.3619349945, "stress_GPa": [[1.3575, -0.0009, -0.076], [-0.0009, 1.7193, 0.0464], [-0.076, 0.0464, -0.3805]], "total_site_moment_bohr_magnetons": 0.0, "start_made_by": "relaxation in the learned potential PET-OMat", "start_angstrom": {"symbols": ["Cu", "Cu", "Cu", "Cu", "Cu", "Cu", "Cu", "Cu", "Cu", "Cu", "Cu", "Cu", "Cu", "Cu", "Cu", "Cu", "Cu", "Cu", "Cu", "Cu", "Cu", "Cu", "Cu", "Ge", "Cu", "Cu", "Cu", "Cu", "Cu", "Cu", "Cu", "Cu", "Cu", "Cu", "Cu", "Cu", "Cu", "Cu", "Cu", "Cu", "Cu", "Cu", "Cu", "Cu", "Cu", "Cu", "Cu", "Cu", "Cu", "Cu", "Cu", "Cu", "Cu", "Cu", "Cu", "Cu", "Cu", "Cu", "Cu", "Cu", "Cu", "Cu", "Cu", "Cu", "Cu", "Cu", "Cu", "Cu", "Cu", "Cu", "Cu", "Cu", "Cu", "Cu", "Cu", "Cu", "Cu", "Cu", "Cu", "Cu", "Cu", "Cu", "Cu", "Cu", "Cu", "Cu", "Cu", "Cu"], "cell": [[7.1536, 0.0, 0.0], [0.0, 7.997968, 0.0], [1.758593, 0.866447, 18.300013]], "positions": [[3.563769, 0.944852, 14.136743], [5.334813, 2.509568, 15.273711], [3.558589, 4.094547, 15.835134], [3.556498, 1.655418, 16.715178], [5.340428, 3.298015, 17.559764], [7.164498, 0.016694, 0.034151], [1.796221, 1.592001, 0.799586], [3.581845, 3.240766, 1.644872], [3.582918, 0.804063, 2.530249], [1.795341, 2.390897, 3.068391], [1.790876, 7.964723, 4.197564], [5.354188, 2.485911, 13.000626], [3.566664, 4.071125, 12.446652], [3.568125, 1.641684, 11.563347], [5.357306, 3.275454, 10.723959], [1.780886, 0.859259, 9.973954], [3.570685, 2.462194, 9.159061], [5.360919, 4.06406, 8.341741], [1.783333, 1.645417, 7.5972], [3.573443, 3.28598, 6.755014], [3.574574, 0.850966, 5.85552], [1.785987, 2.438442, 5.332349], [5.318023, 4.90351, 14.118708], [7.131855, 6.50059, 15.268938], [5.330891, 8.110044, 15.831293], [5.335285, 5.647878, 16.716778], [7.133399, 7.310565, 17.565914], [1.796801, 4.013101, 0.031838], [3.58304, 5.592787, 0.80071], [5.372599, 7.239518, 1.644141], [5.371076, 4.802884, 2.53346], [3.583251, 6.390822, 3.069441], [3.57802, 3.963838, 4.196954], [7.144331, 6.489444, 12.99458], [5.345302, 8.079462, 12.444981], [5.356555, 5.637554, 11.561052], [7.146585, 7.275068, 10.724794], [3.570126, 4.857339, 9.972085], [5.35899, 6.461405, 9.158069], [7.148094, 8.063526, 8.341004], [3.572346, 5.643703, 7.596542], [5.361603, 7.285272, 6.753924], [5.363548, 4.849637, 5.854708], [3.573716, 6.437388, 5.332911], [7.140167, 0.976581, 14.126555], [1.780637, 2.509553, 15.273387], [7.135013, 4.071086, 15.823734], [7.134417, 1.677045, 16.715011], [1.771953, 3.298503, 17.559261], [3.583282, 0.016996, 0.034718], [5.373846, 1.590296, 0.79877], [7.163169, 3.240646, 1.645197], [7.159332, 0.804156, 2.531502], [5.371511, 2.390855, 3.066403], [5.366845, 7.961876, 4.195238], [1.781098, 2.486244, 13.000663], [7.14489, 4.066462, 12.44432], [7.145576, 1.635805, 11.568067], [1.781776, 3.275715, 10.723703], [5.359028, 0.859329, 9.973579], [7.147566, 2.461772, 9.161731], [1.782658, 4.064135, 8.341374], [5.361103, 1.645987, 7.596741], [7.149601, 3.285229, 6.754466], [7.151219, 0.851212, 5.854653], [5.36196, 2.438529, 5.330879], [1.808746, 4.905696, 14.11929], [3.558526, 6.505799, 15.269712], [1.785404, 8.107948, 15.828012], [1.778038, 5.648488, 16.715161], [3.555734, 7.29849, 17.559317], [5.374113, 4.004628, 0.045725], [7.163728, 5.592538, 0.801048], [1.79512, 7.240963, 1.647873], [1.794576, 4.80359, 2.531339], [7.159991, 6.39029, 3.069992], [7.156327, 3.963115, 4.196339], [3.567906, 6.484061, 12.994871], [1.78927, 8.079161, 12.447587], [1.780194, 5.63755, 11.561143], [3.569269, 7.276454, 10.720707], [7.146458, 4.858074, 9.975703], [1.782856, 6.461331, 9.158094], [3.571801, 8.063824, 8.34005], [7.148625, 5.644142, 7.598495], [1.784693, 7.285271, 6.754254], [1.785674, 4.849275, 5.855866], [7.151166, 6.437595, 5.333591]]}, "relaxed_by_dft_angstrom": {"symbols": ["Cu", "Cu", "Cu", "Cu", "Cu", "Cu", "Cu", "Cu", "Cu", "Cu", "Cu", "Cu", "Cu", "Cu", "Cu", "Cu", "Cu", "Cu", "Cu", "Cu", "Cu", "Cu", "Cu", "Ge", "Cu", "Cu", "Cu", "Cu", "Cu", "Cu", "Cu", "Cu", "Cu", "Cu", "Cu", "Cu", "Cu", "Cu", "Cu", "Cu", "Cu", "Cu", "Cu", "Cu", "Cu", "Cu", "Cu", "Cu", "Cu", "Cu", "Cu", "Cu", "Cu", "Cu", "Cu", "Cu", "Cu", "Cu", "Cu", "Cu", "Cu", "Cu", "Cu", "Cu", "Cu", "Cu", "Cu", "Cu", "Cu", "Cu", "Cu", "Cu", "Cu", "Cu", "Cu", "Cu", "Cu", "Cu", "Cu", "Cu", "Cu", "Cu", "Cu", "Cu", "Cu", "Cu", "Cu", "Cu"], "cell": [[7.1536, 0.0, 0.0], [0.0, 7.997968, 0.0], [1.758593, 0.866447, 18.300013]], "positions": [[3.56345, 0.937633, 14.138096], [5.33973, 2.504175, 15.273917], [3.558695, 4.090402, 15.84182], [3.557049, 1.652918, 16.71134], [5.339788, 3.296529, 17.556995], [7.164437, 0.014465, 0.036134], [1.796679, 1.593278, 0.796907], [3.582214, 3.242837, 1.645092], [3.584026, 0.811209, 2.519087], [1.794278, 2.397486, 3.067543], [1.789106, 7.972829, 4.196072], [5.359204, 2.481463, 13.00574], [3.567538, 4.067283, 12.447848], [3.568471, 1.639764, 11.571502], [5.35629, 3.271345, 10.727108], [1.781252, 0.856184, 9.976632], [3.570812, 2.459994, 9.161616], [5.361577, 4.063067, 8.34145], [1.783011, 1.64904, 7.599098], [3.573117, 3.288618, 6.75358], [3.574268, 0.854306, 5.865908], [1.786705, 2.442478, 5.328813], [5.318142, 4.899142, 14.12321], [7.134514, 6.497883, 15.260212], [5.33204, 8.103974, 15.849624], [5.33742, 5.648562, 16.715099], [7.133648, 7.305827, 17.56524], [1.796799, 4.011083, 0.029848], [3.583545, 5.595174, 0.799993], [5.372363, 7.241697, 1.644163], [5.371921, 4.810098, 2.513828], [3.584429, 6.396211, 3.071654], [3.58074, 3.977278, 4.195642], [7.144276, 6.484547, 12.9891], [5.345562, 8.073573, 12.437465], [5.354981, 5.634161, 11.558241], [7.145854, 7.270635, 10.7215], [3.570596, 4.85349, 9.970676], [5.357585, 6.461613, 9.155742], [7.148024, 8.063936, 8.340063], [3.571955, 5.64705, 7.597124], [5.361656, 7.288172, 6.7504], [5.363536, 4.853594, 5.870004], [3.57453, 6.440755, 5.331287], [7.140169, 0.962581, 14.130593], [1.776243, 2.505251, 15.27362], [7.13492, 4.066581, 15.842813], [7.134513, 1.674261, 16.715889], [1.772838, 3.296267, 17.557474], [3.583659, 0.015153, 0.036347], [5.373039, 1.594209, 0.796788], [7.162509, 3.243083, 1.6438], [7.158506, 0.811584, 2.516134], [5.372247, 2.400495, 3.067301], [5.367874, 7.97479, 4.192575], [1.776432, 2.481487, 13.005273], [7.143734, 4.063796, 12.431168], [7.144933, 1.630713, 11.571429], [1.78292, 3.271059, 10.726351], [5.358371, 0.8566, 9.97688], [7.147704, 2.46101, 9.165365], [1.781831, 4.063482, 8.340665], [5.360939, 1.649473, 7.599091], [7.150152, 3.286397, 6.751911], [7.150722, 0.854703, 5.867415], [5.361073, 2.441024, 5.328827], [1.808479, 4.899028, 14.122085], [3.558262, 6.503435, 15.26711], [1.785319, 8.104179, 15.847607], [1.777352, 5.647728, 16.713649], [3.556208, 7.29508, 17.55987], [5.374292, 4.00339, 0.0441], [7.163207, 5.595169, 0.799192], [1.795923, 7.242902, 1.651337], [1.793362, 4.809534, 2.518702], [7.159658, 6.397924, 3.070689], [7.152823, 3.976555, 4.195088], [3.567431, 6.476861, 12.994017], [1.788673, 8.073456, 12.43711], [1.781317, 5.633859, 11.557262], [3.569926, 7.272289, 10.721325], [7.146222, 4.855472, 9.973877], [1.783718, 6.461911, 9.155501], [3.57161, 8.064636, 8.338812], [7.148575, 5.647882, 7.598066], [1.784363, 7.287931, 6.750103], [1.785, 4.854638, 5.865094], [7.149341, 6.440051, 5.330993]]}}, {"cell": "Σ5(210) tilt boundary with one Ge", "site": "in place of one Cu, 0.0 Å from site 3, 12 neighbours at 2.62–2.71 Å and the next at 3.57", "energy_from_the_grain_eV": -0.367, "k_mesh": [5, 4, 2], "energy_eV": -581213.1641656533, "stress_GPa": [[1.3893, 0.0001, -0.0544], [0.0001, 1.724, 0.002], [-0.0544, 0.002, -0.3991]], "total_site_moment_bohr_magnetons": 0.0, "start_made_by": "relaxation in the learned potential PET-OMat", "start_angstrom": {"symbols": ["Cu", "Cu", "Cu", "Cu", "Cu", "Cu", "Cu", "Cu", "Cu", "Cu", "Cu", "Cu", "Cu", "Cu", "Cu", "Cu", "Cu", "Cu", "Cu", "Cu", "Cu", "Cu", "Cu", "Cu", "Cu", "Cu", "Cu", "Cu", "Cu", "Cu", "Cu", "Cu", "Cu", "Cu", "Cu", "Cu", "Cu", "Cu", "Cu", "Cu", "Cu", "Cu", "Cu", "Cu", "Cu", "Cu", "Cu", "Cu", "Cu", "Cu", "Cu", "Cu", "Cu", "Cu", "Cu", "Cu", "Cu", "Cu", "Cu", "Cu", "Cu", "Cu", "Cu", "Cu", "Cu", "Cu", "Cu", "Cu", "Cu", "Cu", "Cu", "Cu", "Cu", "Cu", "Cu", "Cu", "Ge", "Cu", "Cu", "Cu", "Cu", "Cu", "Cu", "Cu", "Cu", "Cu", "Cu", "Cu"], "cell": [[7.1536, 0.0, 0.0], [0.0, 7.997968, 0.0], [1.758593, 0.866447, 18.300013]], "positions": [[3.562635, 0.942684, 14.141307], [5.347466, 2.50419, 15.268044], [3.559829, 4.091594, 15.801422], [3.558752, 1.654769, 16.691218], [5.346259, 3.301539, 17.533118], [7.163834, 0.018921, 0.004063], [1.802018, 1.59527, 0.773514], [3.585585, 3.234863, 1.614903], [3.584354, 0.805116, 2.51394], [1.802254, 2.382545, 3.053478], [1.787032, 7.968333, 4.191622], [5.355444, 2.483199, 13.005668], [3.566371, 4.071075, 12.478114], [3.567235, 1.63435, 11.585985], [5.356734, 3.27674, 10.742627], [1.780628, 0.858294, 9.996805], [3.569263, 2.459317, 9.184472], [5.355241, 4.064006, 8.367564], [1.786947, 1.643496, 7.61421], [3.571363, 3.275416, 6.775001], [3.57251, 0.851846, 5.858857], [1.784665, 2.430109, 5.337519], [5.351504, 4.943731, 14.138996], [7.135659, 6.506192, 15.26948], [5.347551, 8.091844, 15.806449], [5.346973, 5.654307, 16.69054], [7.131474, 7.304256, 17.53967], [1.80076, 4.015251, -0.004723], [3.586744, 5.597353, 0.777737], [5.370528, 7.245168, 1.624399], [5.353749, 4.806745, 2.47741], [3.585123, 6.394577, 3.060198], [3.578369, 3.968228, 4.19197], [7.143366, 6.482676, 13.004534], [5.354985, 8.069603, 12.478983], [5.355785, 5.635292, 11.580928], [7.145221, 7.275147, 10.737334], [3.568877, 4.858675, 9.994756], [5.355206, 6.463143, 9.176199], [7.147136, 8.065937, 8.360099], [3.570629, 5.646616, 7.608789], [5.356008, 7.287099, 6.767157], [5.342599, 4.852719, 5.898597], [3.572436, 6.441029, 5.330437], [7.141211, 0.94269, 14.14125], [1.770497, 2.504045, 15.269112], [7.13594, 4.092028, 15.800794], [7.134809, 1.654455, 16.690812], [1.768923, 3.301333, 17.534143], [3.587154, 0.018653, 0.006548], [5.37111, 1.594882, 0.7737], [7.16278, 3.232351, 1.593543], [7.161444, 0.791559, 2.49377], [5.368563, 2.382195, 3.053628], [5.370791, 7.967963, 4.191595], [1.778434, 2.483215, 13.00621], [7.143585, 4.071149, 12.479703], [7.144512, 1.634562, 11.58432], [1.779885, 3.276869, 10.7425], [5.357039, 0.858326, 9.997018], [7.146357, 2.459271, 9.182762], [1.785278, 4.064517, 8.367231], [5.354197, 1.643537, 7.614504], [7.148242, 3.273653, 6.801466], [7.150092, 0.834875, 5.882824], [5.359395, 2.429327, 5.338161], [1.775146, 4.943794, 14.138321], [3.558715, 6.505401, 15.269818], [1.77124, 8.090632, 15.810855], [1.769748, 5.653184, 16.688765], [3.5609, 7.304389, 17.539599], [5.373324, 4.015275, -0.004319], [7.163557, 5.603, 0.766984], [1.801073, 7.245587, 1.624021], [1.815687, 4.80688, 2.476685], [7.162552, 6.398182, 3.054116], [7.154331, 3.979439, 4.188987], [3.567088, 6.481803, 13.005111], [1.777958, 8.069256, 12.479176], [1.779229, 5.635258, 11.581002], [3.568394, 7.276736, 10.739844], [7.145524, 4.857489, 9.99685], [1.78372, 6.463149, 9.176085], [3.570379, 8.065, 8.358131], [7.147148, 5.651768, 7.620666], [1.787342, 7.286765, 6.766904], [1.802665, 4.852579, 5.897195], [7.149131, 6.44339, 5.337927]]}, "relaxed_by_dft_angstrom": {"symbols": ["Cu", "Cu", "Cu", "Cu", "Cu", "Cu", "Cu", "Cu", "Cu", "Cu", "Cu", "Cu", "Cu", "Cu", "Cu", "Cu", "Cu", "Cu", "Cu", "Cu", "Cu", "Cu", "Cu", "Cu", "Cu", "Cu", "Cu", "Cu", "Cu", "Cu", "Cu", "Cu", "Cu", "Cu", "Cu", "Cu", "Cu", "Cu", "Cu", "Cu", "Cu", "Cu", "Cu", "Cu", "Cu", "Cu", "Cu", "Cu", "Cu", "Cu", "Cu", "Cu", "Cu", "Cu", "Cu", "Cu", "Cu", "Cu", "Cu", "Cu", "Cu", "Cu", "Cu", "Cu", "Cu", "Cu", "Cu", "Cu", "Cu", "Cu", "Cu", "Cu", "Cu", "Cu", "Cu", "Cu", "Ge", "Cu", "Cu", "Cu", "Cu", "Cu", "Cu", "Cu", "Cu", "Cu", "Cu", "Cu"], "cell": [[7.1536, 0.0, 0.0], [0.0, 7.997968, 0.0], [1.758593, 0.866447, 18.300013]], "positions": [[3.561173, 0.930417, 14.14177], [5.347567, 2.497561, 15.266812], [3.559457, 4.086639, 15.811881], [3.558501, 1.653228, 16.689669], [5.346179, 3.299769, 17.533368], [7.16333, 0.021217, 0.004966], [1.800586, 1.600078, 0.774538], [3.585708, 3.239258, 1.617302], [3.584559, 0.815301, 2.505584], [1.799107, 2.39097, 3.055238], [1.786607, 7.973602, 4.191373], [5.354564, 2.476681, 13.007671], [3.566278, 4.065178, 12.468764], [3.567852, 1.631663, 11.5856], [5.356269, 3.273899, 10.742136], [1.780474, 0.858808, 9.995942], [3.5697, 2.460818, 9.182321], [5.356351, 4.066978, 8.367212], [1.786771, 1.648964, 7.611964], [3.572055, 3.279005, 6.770383], [3.572921, 0.857497, 5.864141], [1.781189, 2.435238, 5.335236], [5.352338, 4.932234, 14.137907], [7.136611, 6.498979, 15.268029], [5.348067, 8.086488, 15.823169], [5.346874, 5.653182, 16.688317], [7.132402, 7.301192, 17.542909], [1.800143, 4.016459, -0.005248], [3.586954, 5.600329, 0.77935], [5.371327, 7.249934, 1.629315], [5.355076, 4.813297, 2.469221], [3.584707, 6.401172, 3.062115], [3.57814, 3.97723, 4.192709], [7.143736, 6.476687, 13.00502], [5.355743, 8.063647, 12.464093], [5.355717, 5.632473, 11.582117], [7.14491, 7.272478, 10.734038], [3.568304, 4.858333, 9.997111], [5.355432, 6.463887, 9.173337], [7.14749, 8.068831, 8.356791], [3.570015, 5.648955, 7.608869], [5.356085, 7.290214, 6.761792], [5.345912, 4.855127, 5.909992], [3.572731, 6.439325, 5.329183], [7.141318, 0.930836, 14.141625], [1.769493, 2.498562, 15.26621], [7.136038, 4.086549, 15.816876], [7.1346, 1.652511, 16.690863], [1.768969, 3.299314, 17.532195], [3.587125, 0.021608, 0.008912], [5.371628, 1.600468, 0.774924], [7.162095, 3.234655, 1.59115], [7.160677, 0.797415, 2.483484], [5.371255, 2.39179, 3.056296], [5.370514, 7.973423, 4.192105], [1.779656, 2.476468, 13.006982], [7.14381, 4.063948, 12.468768], [7.144208, 1.633629, 11.586653], [1.781086, 3.27397, 10.74161], [5.35737, 0.859199, 9.994969], [7.146902, 2.460141, 9.183761], [1.784718, 4.065968, 8.365905], [5.355192, 1.649183, 7.612221], [7.148671, 3.274753, 6.803893], [7.150136, 0.83686, 5.891547], [5.363739, 2.43445, 5.33603], [1.773406, 4.931502, 14.139048], [3.557439, 6.499813, 15.268005], [1.770769, 8.085433, 15.826729], [1.76978, 5.652321, 16.689763], [3.559796, 7.301764, 17.543177], [5.373446, 4.017009, -0.002464], [7.162611, 5.605125, 0.770606], [1.800245, 7.250847, 1.629059], [1.814317, 4.812735, 2.464492], [7.162908, 6.399694, 3.059284], [7.156925, 3.981655, 4.188966], [3.56717, 6.47569, 13.005105], [1.777515, 8.062556, 12.465501], [1.779379, 5.633191, 11.583166], [3.568421, 7.273901, 10.735835], [7.146312, 4.858047, 9.998715], [1.783316, 6.463616, 9.173691], [3.570022, 8.068792, 8.354077], [7.147708, 5.654742, 7.621027], [1.787359, 7.289749, 6.761269], [1.799755, 4.855725, 5.909307], [7.14848, 6.440842, 5.336364]]}}, {"cell": "Σ5(210) tilt boundary with one Ge", "site": "in place of one Cu, 0.0 Å from site 2, 11 neighbours at 2.46–2.68 Å and the next at 3.35", "energy_from_the_grain_eV": -0.266, "k_mesh": [5, 4, 2], "energy_eV": -581213.0648998802, "stress_GPa": [[1.3319, -0.005, -0.0668], [-0.005, 1.7533, 0.0519], [-0.0668, 0.0519, -0.3416]], "total_site_moment_bohr_magnetons": 0.0, "start_made_by": "relaxation in the learned potential PET-OMat", "start_angstrom": {"symbols": ["Cu", "Cu", "Cu", "Cu", "Cu", "Cu", "Cu", "Cu", "Cu", "Cu", "Cu", "Cu", "Cu", "Cu", "Cu", "Cu", "Cu", "Cu", "Cu", "Cu", "Cu", "Cu", "Cu", "Cu", "Cu", "Cu", "Cu", "Cu", "Cu", "Cu", "Cu", "Cu", "Cu", "Cu", "Cu", "Cu", "Cu", "Cu", "Cu", "Cu", "Cu", "Cu", "Cu", "Cu", "Cu", "Cu", "Cu", "Cu", "Cu", "Cu", "Cu", "Cu", "Ge", "Cu", "Cu", "Cu", "Cu", "Cu", "Cu", "Cu", "Cu", "Cu", "Cu", "Cu", "Cu", "Cu", "Cu", "Cu", "Cu", "Cu", "Cu", "Cu", "Cu", "Cu", "Cu", "Cu", "Cu", "Cu", "Cu", "Cu", "Cu", "Cu", "Cu", "Cu", "Cu", "Cu", "Cu", "Cu"], "cell": [[7.1536, 0.0, 0.0], [0.0, 7.997968, 0.0], [1.758593, 0.866447, 18.300013]], "positions": [[3.563123, 0.948605, 14.135367], [5.346995, 2.512862, 15.265294], [3.559368, 4.099558, 15.801781], [3.558765, 1.660678, 16.687003], [5.345893, 3.31184, 17.534088], [7.163206, 0.017553, -0.012257], [1.808608, 1.607462, 0.764753], [3.584607, 3.247407, 1.62594], [3.583166, 0.802253, 2.51007], [1.80135, 2.399787, 3.063523], [1.81419, 7.954072, 4.225186], [5.355718, 2.484485, 13.000384], [3.566864, 4.070886, 12.473132], [3.567842, 1.635216, 11.577741], [5.357409, 3.275126, 10.732979], [1.780958, 0.855871, 9.992517], [3.570162, 2.458512, 9.17143], [5.359692, 4.061594, 8.353563], [1.785168, 1.641405, 7.611075], [3.572424, 3.283072, 6.767265], [3.573766, 0.845764, 5.87744], [1.784596, 2.434882, 5.341157], [5.35139, 4.946088, 14.135249], [7.133887, 6.511039, 15.265121], [5.346829, 8.097576, 15.797009], [5.346237, 5.660027, 16.690403], [7.129598, 7.305347, 17.532787], [1.801408, 4.022424, 0.005395], [3.585485, 5.603408, 0.778707], [5.365309, 7.227297, 1.614341], [5.359899, 4.801173, 2.512867], [3.58372, 6.38826, 3.065144], [3.578713, 3.943035, 4.192162], [7.144212, 6.482654, 13.00155], [5.354977, 8.07013, 12.475371], [5.356497, 5.633838, 11.57859], [7.145821, 7.273563, 10.736536], [3.569521, 4.854798, 9.991182], [5.357733, 6.456012, 9.174595], [7.147924, 8.058116, 8.361427], [3.571451, 5.638991, 7.608772], [5.358734, 7.274414, 6.772572], [5.357408, 4.844233, 5.863911], [3.573386, 6.430362, 5.336171], [7.140527, 0.947915, 14.135856], [1.769846, 2.510674, 15.26483], [7.135397, 4.10013, 15.800687], [7.133526, 1.660275, 16.686707], [1.768064, 3.318596, 17.528835], [3.5862, 0.021313, 0.000636], [5.363196, 1.606757, 0.765393], [7.16156, 3.267935, 1.625381], [7.15917, 0.794527, 2.591921], [5.366643, 2.400555, 3.063873], [5.342299, 7.953122, 4.226268], [1.778942, 2.484742, 13.0], [7.143823, 4.070935, 12.473631], [7.144854, 1.635284, 11.577755], [1.780399, 3.275219, 10.732552], [5.357984, 0.855901, 9.992725], [7.147012, 2.458267, 9.170268], [1.782377, 4.062036, 8.353531], [5.357815, 1.641264, 7.611147], [7.149363, 3.285958, 6.764519], [7.15068, 0.844606, 5.90259], [5.361918, 2.434958, 5.341525], [1.775113, 4.945083, 14.136175], [3.559185, 6.510156, 15.264839], [1.770827, 8.096764, 15.801336], [1.769152, 5.66301, 16.686627], [3.56103, 7.305527, 17.532344], [5.371008, 4.022646, 0.005919], [7.162826, 5.591282, 0.767861], [1.804139, 7.228214, 1.61395], [1.807219, 4.800983, 2.512161], [7.161436, 6.35389, 3.064012], [7.155869, 3.995817, 4.205823], [3.566987, 6.482086, 13.001185], [1.77864, 8.070304, 12.475736], [1.779378, 5.633238, 11.578935], [3.568883, 7.273944, 10.73644], [7.146036, 4.854393, 9.991739], [1.782543, 6.455914, 9.174647], [3.571099, 8.05888, 8.359657], [7.148058, 5.640189, 7.612386], [1.786272, 7.274609, 6.772154], [1.79065, 4.844241, 5.864421], [7.150257, 6.429859, 5.343426]]}, "relaxed_by_dft_angstrom": {"symbols": ["Cu", "Cu", "Cu", "Cu", "Cu", "Cu", "Cu", "Cu", "Cu", "Cu", "Cu", "Cu", "Cu", "Cu", "Cu", "Cu", "Cu", "Cu", "Cu", "Cu", "Cu", "Cu", "Cu", "Cu", "Cu", "Cu", "Cu", "Cu", "Cu", "Cu", "Cu", "Cu", "Cu", "Cu", "Cu", "Cu", "Cu", "Cu", "Cu", "Cu", "Cu", "Cu", "Cu", "Cu", "Cu", "Cu", "Cu", "Cu", "Cu", "Cu", "Cu", "Cu", "Ge", "Cu", "Cu", "Cu", "Cu", "Cu", "Cu", "Cu", "Cu", "Cu", "Cu", "Cu", "Cu", "Cu", "Cu", "Cu", "Cu", "Cu", "Cu", "Cu", "Cu", "Cu", "Cu", "Cu", "Cu", "Cu", "Cu", "Cu", "Cu", "Cu", "Cu", "Cu", "Cu", "Cu", "Cu", "Cu"], "cell": [[7.1536, 0.0, 0.0], [0.0, 7.997968, 0.0], [1.758593, 0.866447, 18.300013]], "positions": [[3.562263, 0.938667, 14.135204], [5.347098, 2.510262, 15.264774], [3.559479, 4.097321, 15.821576], [3.558219, 1.659038, 16.685656], [5.346096, 3.312872, 17.538518], [7.1629, 0.018996, -0.010222], [1.80817, 1.608815, 0.765469], [3.584941, 3.247464, 1.631606], [3.58319, 0.802246, 2.496593], [1.80119, 2.39961, 3.06892], [1.809791, 7.961251, 4.221693], [5.355914, 2.477072, 13.002581], [3.567576, 4.063868, 12.46327], [3.567603, 1.631451, 11.579599], [5.357637, 3.269855, 10.731867], [1.780604, 0.853801, 9.992704], [3.569969, 2.457398, 9.170829], [5.359934, 4.064037, 8.353918], [1.785167, 1.644005, 7.609301], [3.572025, 3.288003, 6.767542], [3.57348, 0.854307, 5.875809], [1.782201, 2.44108, 5.343328], [5.351643, 4.938365, 14.136087], [7.1362, 6.504889, 15.26364], [5.34793, 8.093464, 15.805008], [5.345852, 5.662942, 16.688511], [7.130544, 7.305036, 17.531321], [1.800513, 4.025421, 0.010743], [3.585235, 5.605539, 0.777634], [5.36242, 7.226364, 1.612977], [5.362475, 4.804226, 2.500173], [3.583236, 6.388533, 3.064686], [3.577862, 3.948143, 4.192658], [7.145102, 6.477684, 13.003663], [5.356214, 8.064798, 12.464613], [5.356667, 5.630911, 11.581288], [7.14661, 7.269185, 10.734586], [3.569657, 4.853997, 9.992493], [5.357475, 6.457132, 9.172554], [7.148075, 8.059693, 8.357099], [3.571228, 5.644703, 7.607601], [5.358728, 7.279402, 6.766168], [5.357367, 4.849736, 5.874672], [3.573228, 6.433806, 5.330895], [7.140881, 0.938561, 14.136286], [1.76936, 2.509171, 15.265203], [7.135267, 4.097126, 15.821402], [7.133864, 1.659356, 16.687496], [1.768606, 3.316738, 17.533389], [3.586038, 0.024222, -0.000977], [5.363142, 1.608805, 0.766912], [7.161246, 3.268952, 1.630543], [7.159623, 0.800561, 2.558029], [5.366827, 2.399989, 3.069938], [5.345664, 7.960483, 4.222996], [1.779307, 2.478415, 13.003017], [7.143483, 4.064045, 12.463177], [7.145518, 1.631843, 11.58047], [1.780751, 3.270366, 10.732652], [5.358473, 0.854487, 9.992382], [7.147528, 2.458151, 9.169845], [1.782054, 4.063999, 8.354596], [5.357771, 1.644217, 7.609244], [7.149674, 3.290974, 6.766228], [7.150654, 0.848308, 5.90551], [5.364135, 2.441808, 5.343837], [1.774657, 4.933458, 14.139717], [3.557074, 6.50674, 15.262982], [1.770073, 8.094443, 15.812246], [1.769649, 5.663921, 16.689087], [3.559681, 7.304991, 17.531753], [5.371918, 4.025581, 0.010153], [7.161768, 5.594431, 0.771633], [1.80623, 7.226325, 1.612501], [1.803486, 4.804126, 2.49949], [7.160463, 6.363146, 3.066506], [7.155352, 4.004777, 4.206701], [3.567156, 6.476946, 13.002968], [1.778044, 8.064043, 12.465725], [1.779686, 5.629519, 11.583311], [3.569026, 7.270555, 10.734861], [7.146446, 4.854039, 9.993305], [1.783805, 6.45647, 9.173074], [3.571369, 8.061706, 8.355495], [7.148948, 5.644955, 7.613874], [1.786997, 7.279096, 6.766186], [1.790316, 4.849193, 5.875271], [7.150493, 6.429249, 5.343079]]}}, {"cell": "Σ5(210) tilt boundary with one Ge", "site": "interstitial, 11 neighbours at 2.28–3.05 Å and the next at 3.51", "energy_from_the_grain_eV": -0.213, "k_mesh": [5, 4, 2], "energy_eV": -587844.1301295253, "stress_GPa": [[-0.2152, -0.009, -0.0914], [-0.009, 0.0415, -0.0125], [-0.0914, -0.0125, -2.2553]], "total_site_moment_bohr_magnetons": 0.0, "start_made_by": "relaxation in the learned potential PET-OMat", "start_angstrom": {"symbols": ["Cu", "Cu", "Cu", "Cu", "Cu", "Cu", "Cu", "Cu", "Cu", "Cu", "Cu", "Cu", "Cu", "Cu", "Cu", "Cu", "Cu", "Cu", "Cu", "Cu", "Cu", "Cu", "Cu", "Cu", "Cu", "Cu", "Cu", "Cu", "Cu", "Cu", "Cu", "Cu", "Cu", "Cu", "Cu", "Cu", "Cu", "Cu", "Cu", "Cu", "Cu", "Cu", "Cu", "Cu", "Cu", "Cu", "Cu", "Cu", "Cu", "Cu", "Cu", "Cu", "Cu", "Cu", "Cu", "Cu", "Cu", "Cu", "Cu", "Cu", "Cu", "Cu", "Cu", "Cu", "Cu", "Cu", "Cu", "Cu", "Cu", "Cu", "Cu", "Cu", "Cu", "Cu", "Cu", "Cu", "Cu", "Cu", "Cu", "Cu", "Cu", "Cu", "Cu", "Cu", "Cu", "Cu", "Cu", "Cu", "Ge"], "cell": [[7.1536, 0.0, 0.0], [0.0, 7.997968, 0.0], [1.758593, 0.866447, 18.300013]], "positions": [[3.561644, 0.675734, 14.110513], [5.543978, 2.490037, 15.317678], [3.555193, 4.194258, 16.199549], [3.557296, 1.684031, 16.676467], [5.380858, 3.326842, 17.625468], [7.185127, 0.040803, 0.046842], [1.796357, 1.637016, 0.793646], [3.592132, 3.29143, 1.695477], [3.57717, 0.850378, 2.540012], [1.794252, 2.429814, 3.066177], [1.787277, 7.985358, 4.193687], [5.462224, 2.403361, 12.949523], [3.566604, 4.093179, 12.123375], [3.565449, 1.589629, 11.55152], [5.387916, 3.237456, 10.655529], [1.790694, 0.820462, 9.951037], [3.566865, 2.442279, 9.145843], [5.361782, 4.048773, 8.289634], [1.789266, 1.628497, 7.581], [3.566423, 3.277432, 6.744406], [3.571082, 0.848408, 5.844517], [1.785987, 2.431769, 5.324196], [5.384506, 4.94573, 14.155332], [7.134606, 6.515097, 15.27559], [5.353169, 8.082737, 15.857481], [5.364471, 5.716038, 16.784429], [7.132806, 7.311436, 17.58822], [1.796029, 4.085827, 0.177295], [3.588054, 5.642336, 0.837387], [5.373212, 7.285804, 1.648128], [5.370617, 4.85436, 2.588151], [3.589802, 6.451408, 3.067354], [3.581354, 3.972089, 4.213481], [7.141423, 6.430095, 12.994391], [5.362193, 7.995796, 12.416422], [5.374836, 5.623133, 11.499657], [7.143648, 7.229416, 10.688873], [3.568018, 4.856457, 9.855669], [5.35875, 6.446375, 9.110005], [7.146269, 8.047401, 8.319135], [3.568947, 5.639373, 7.542377], [5.359181, 7.284298, 6.72879], [5.359314, 4.85284, 5.827958], [3.570457, 6.445551, 5.311958], [7.137665, 0.838473, 14.121663], [1.57224, 2.491174, 15.316604], [7.134232, 4.179742, 15.956996], [7.134044, 1.626882, 16.82521], [1.730025, 3.326686, 17.625364], [3.562521, 0.040538, 0.04748], [5.372638, 1.621275, 0.850951], [7.151384, 3.290873, 1.694671], [7.164072, 0.850374, 2.539047], [5.371557, 2.427168, 3.094151], [5.367052, 7.990713, 4.19316], [1.665211, 2.401149, 12.948462], [7.140804, 4.063454, 12.38133], [7.141571, 1.568046, 11.485187], [1.745523, 3.2381, 10.656589], [5.342854, 0.819102, 9.953034], [7.145655, 2.429051, 9.105], [1.775935, 4.050521, 8.291526], [5.348795, 1.626104, 7.588635], [7.15112, 3.278146, 6.730641], [7.149215, 0.85161, 5.846206], [5.356167, 2.43497, 5.344505], [1.73815, 4.946614, 14.156259], [3.556423, 6.477436, 15.291861], [1.762285, 8.083953, 15.857203], [1.747999, 5.717339, 16.786623], [3.555574, 7.329217, 17.567112], [5.373272, 4.05978, 0.114437], [7.157543, 5.6433, 0.841147], [1.794093, 7.281143, 1.657973], [1.793114, 4.861478, 2.614969], [7.152785, 6.451263, 3.075178], [7.149568, 3.970887, 4.211743], [3.564658, 6.405219, 12.984813], [1.766432, 7.995519, 12.415162], [1.756614, 5.622175, 11.500551], [3.566032, 7.231548, 10.70526], [7.143597, 4.833897, 9.91142], [1.77705, 6.445974, 9.111226], [3.567926, 8.041485, 8.32125], [7.146497, 5.634989, 7.561964], [1.781451, 7.282834, 6.730324], [1.784484, 4.850372, 5.82099], [7.148357, 6.440835, 5.322728], [3.560553, 3.108051, 14.192482]]}, "relaxed_by_dft_angstrom": {"symbols": ["Cu", "Cu", "Cu", "Cu", "Cu", "Cu", "Cu", "Cu", "Cu", "Cu", "Cu", "Cu", "Cu", "Cu", "Cu", "Cu", "Cu", "Cu", "Cu", "Cu", "Cu", "Cu", "Cu", "Cu", "Cu", "Cu", "Cu", "Cu", "Cu", "Cu", "Cu", "Cu", "Cu", "Cu", "Cu", "Cu", "Cu", "Cu", "Cu", "Cu", "Cu", "Cu", "Cu", "Cu", "Cu", "Cu", "Cu", "Cu", "Cu", "Cu", "Cu", "Cu", "Cu", "Cu", "Cu", "Cu", "Cu", "Cu", "Cu", "Cu", "Cu", "Cu", "Cu", "Cu", "Cu", "Cu", "Cu", "Cu", "Cu", "Cu", "Cu", "Cu", "Cu", "Cu", "Cu", "Cu", "Cu", "Cu", "Cu", "Cu", "Cu", "Cu", "Cu", "Cu", "Cu", "Cu", "Cu", "Cu", "Ge"], "cell": [[7.1536, 0.0, 0.0], [0.0, 7.997968, 0.0], [1.758593, 0.866447, 18.300013]], "positions": [[3.561644, 0.675734, 14.110513], [5.543978, 2.490037, 15.317678], [3.555193, 4.194258, 16.199549], [3.557296, 1.684031, 16.676467], [5.380858, 3.326842, 17.625468], [7.185127, 0.040803, 0.046842], [1.796357, 1.637016, 0.793646], [3.592132, 3.29143, 1.695477], [3.57717, 0.850378, 2.540012], [1.794252, 2.429814, 3.066177], [1.787277, 7.985358, 4.193687], [5.462224, 2.403361, 12.949523], [3.566604, 4.093179, 12.123375], [3.565449, 1.589629, 11.55152], [5.387916, 3.237456, 10.655529], [1.790694, 0.820462, 9.951037], [3.566865, 2.442279, 9.145843], [5.361782, 4.048773, 8.289634], [1.789266, 1.628497, 7.581], [3.566423, 3.277432, 6.744406], [3.571082, 0.848408, 5.844517], [1.785987, 2.431769, 5.324196], [5.384506, 4.94573, 14.155332], [7.134606, 6.515097, 15.27559], [5.353169, 8.082737, 15.857481], [5.364471, 5.716038, 16.784429], [7.132806, 7.311436, 17.58822], [1.796029, 4.085827, 0.177295], [3.588054, 5.642336, 0.837387], [5.373212, 7.285804, 1.648128], [5.370617, 4.85436, 2.588151], [3.589802, 6.451408, 3.067354], [3.581354, 3.972089, 4.213481], [7.141423, 6.430095, 12.994391], [5.362193, 7.995796, 12.416422], [5.374836, 5.623133, 11.499657], [7.143648, 7.229416, 10.688873], [3.568018, 4.856457, 9.855669], [5.35875, 6.446375, 9.110005], [7.146269, 8.047401, 8.319135], [3.568947, 5.639373, 7.542377], [5.359181, 7.284298, 6.72879], [5.359314, 4.85284, 5.827958], [3.570457, 6.445551, 5.311958], [7.137665, 0.838473, 14.121663], [1.57224, 2.491174, 15.316604], [7.134232, 4.179742, 15.956996], [7.134044, 1.626882, 16.82521], [1.730025, 3.326686, 17.625364], [3.562521, 0.040538, 0.04748], [5.372638, 1.621275, 0.850951], [7.151384, 3.290873, 1.694671], [7.164072, 0.850374, 2.539047], [5.371557, 2.427168, 3.094151], [5.367052, 7.990713, 4.19316], [1.665211, 2.401149, 12.948462], [7.140804, 4.063454, 12.38133], [7.141571, 1.568046, 11.485187], [1.745523, 3.2381, 10.656589], [5.342854, 0.819102, 9.953034], [7.145655, 2.429051, 9.105], [1.775935, 4.050521, 8.291526], [5.348795, 1.626104, 7.588635], [7.15112, 3.278146, 6.730641], [7.149215, 0.85161, 5.846206], [5.356167, 2.43497, 5.344505], [1.73815, 4.946614, 14.156259], [3.556423, 6.477436, 15.291861], [1.762285, 8.083953, 15.857203], [1.747999, 5.717339, 16.786623], [3.555574, 7.329217, 17.567112], [5.373272, 4.05978, 0.114437], [7.157543, 5.6433, 0.841147], [1.794093, 7.281143, 1.657973], [1.793114, 4.861478, 2.614969], [7.152785, 6.451263, 3.075178], [7.149568, 3.970887, 4.211743], [3.564658, 6.405219, 12.984813], [1.766432, 7.995519, 12.415162], [1.756614, 5.622175, 11.500551], [3.566032, 7.231548, 10.70526], [7.143597, 4.833897, 9.91142], [1.77705, 6.445974, 9.111226], [3.567926, 8.041485, 8.32125], [7.146497, 5.634989, 7.561964], [1.781451, 7.282834, 6.730324], [1.784484, 4.850372, 5.82099], [7.148357, 6.440835, 5.322728], [3.560553, 3.108051, 14.192482]]}}, {"cell": "clean Σ9(221) tilt boundary", "dft_version": "0.2.0", "k_mesh": [4, 4, 2], "energy_eV": -636592.3994712739, "stress_GPa": [[0.9708, -0.0, -0.0], [-0.0, -0.3315, -0.0619], [-0.0, -0.0619, -0.0917]], "total_site_moment_bohr_magnetons": 0.0, "start_made_by": "relaxation in the learned potential PET-OMat", "start_angstrom": {"symbols": ["Cu", "Cu", "Cu", "Cu", "Cu", "Cu", "Cu", "Cu", "Cu", "Cu", "Cu", "Cu", "Cu", "Cu", "Cu", "Cu", "Cu", "Cu", "Cu", "Cu", "Cu", "Cu", "Cu", "Cu", "Cu", "Cu", "Cu", "Cu", "Cu", "Cu", "Cu", "Cu", "Cu", "Cu", "Cu", "Cu", "Cu", "Cu", "Cu", "Cu", "Cu", "Cu", "Cu", "Cu", "Cu", "Cu", "Cu", "Cu", "Cu", "Cu", "Cu", "Cu", "Cu", "Cu", "Cu", "Cu", "Cu", "Cu", "Cu", "Cu", "Cu", "Cu", "Cu", "Cu", "Cu", "Cu", "Cu", "Cu", "Cu", "Cu", "Cu", "Cu", "Cu", "Cu", "Cu", "Cu", "Cu", "Cu", "Cu", "Cu", "Cu", "Cu", "Cu", "Cu", "Cu", "Cu", "Cu", "Cu", "Cu", "Cu", "Cu", "Cu", "Cu", "Cu", "Cu", "Cu"], "cell": [[7.587539, -0.0, -0.0], [-0.0, 7.587539, -0.0], [-0.0, 2.402721, 19.598203]], "positions": [[5.68812, 9.375625, 15.15162], [6.95271, 3.921961, 15.783178], [5.68812, 6.052104, 16.300645], [6.95271, 8.132839, 16.919518], [5.68812, 2.650113, 17.546011], [6.95271, 4.77967, 18.116128], [5.68812, 6.873918, 18.711357], [6.95271, 8.972831, 19.317715], [0.629761, 1.107482, 0.306869], [1.894351, 3.206395, 0.913228], [0.629761, 5.300643, 1.508456], [1.894351, 7.430201, 2.078573], [0.629761, 1.947474, 2.705067], [1.894351, 4.02821, 3.323939], [0.629761, 6.158352, 3.841406], [1.894351, 0.704688, 4.472964], [6.95271, 7.332763, 14.467547], [6.95271, 3.095107, 13.490438], [5.68812, 5.159107, 13.942937], [0.629761, 6.926762, 12.363475], [6.95271, 8.973816, 11.868933], [0.629761, 3.618457, 11.425226], [6.95271, 5.651525, 10.679329], [0.629761, 7.741264, 10.023437], [6.95271, 2.33905, 9.601147], [0.629761, 4.428788, 8.945255], [6.95271, 6.461857, 8.199358], [0.629761, 1.106497, 7.755652], [6.95271, 3.153552, 7.26111], [1.894351, 4.921206, 5.681647], [0.629761, 6.985206, 6.134146], [0.629761, 2.74755, 5.157038], [0.629761, 9.375625, 15.15162], [1.894351, 3.921961, 15.783178], [0.629761, 6.052104, 16.300645], [1.894351, 8.132839, 16.919518], [0.629761, 2.650113, 17.546011], [1.894351, 4.77967, 18.116128], [0.629761, 6.873918, 18.711357], [1.894351, 8.972831, 19.317715], [3.15894, 1.107482, 0.306869], [4.42353, 3.206395, 0.913228], [3.15894, 5.300643, 1.508456], [4.42353, 7.430201, 2.078573], [3.15894, 1.947474, 2.705067], [4.42353, 4.02821, 3.323939], [3.15894, 6.158352, 3.841406], [4.42353, 0.704688, 4.472964], [1.894351, 7.332763, 14.467547], [1.894351, 3.095107, 13.490438], [0.629761, 5.159107, 13.942937], [3.15894, 6.926762, 12.363475], [1.894351, 8.973816, 11.868933], [3.15894, 3.618457, 11.425226], [1.894351, 5.651525, 10.679329], [3.15894, 7.741264, 10.023437], [1.894351, 2.33905, 9.601147], [3.15894, 4.428788, 8.945255], [1.894351, 6.461857, 8.199358], [3.15894, 1.106497, 7.755652], [1.894351, 3.153552, 7.26111], [4.42353, 4.921206, 5.681647], [3.15894, 6.985206, 6.134146], [3.15894, 2.74755, 5.157038], [3.15894, 9.375625, 15.15162], [4.42353, 3.921961, 15.783178], [3.15894, 6.052104, 16.300645], [4.42353, 8.132839, 16.919518], [3.15894, 2.650113, 17.546011], [4.42353, 4.77967, 18.116128], [3.15894, 6.873918, 18.711357], [4.42353, 8.972831, 19.317715], [5.68812, 1.107482, 0.306869], [6.95271, 3.206395, 0.913228], [5.68812, 5.300643, 1.508456], [6.95271, 7.430201, 2.078573], [5.68812, 1.947474, 2.705067], [6.95271, 4.02821, 3.323939], [5.68812, 6.158352, 3.841406], [6.95271, 0.704688, 4.472964], [4.42353, 7.332763, 14.467547], [4.42353, 3.095107, 13.490438], [3.15894, 5.159107, 13.942937], [5.68812, 6.926762, 12.363475], [4.42353, 8.973816, 11.868933], [5.68812, 3.618457, 11.425226], [4.42353, 5.651525, 10.679329], [5.68812, 7.741264, 10.023437], [4.42353, 2.33905, 9.601147], [5.68812, 4.428788, 8.945255], [4.42353, 6.461857, 8.199358], [5.68812, 1.106497, 7.755652], [4.42353, 3.153552, 7.26111], [6.95271, 4.921206, 5.681647], [5.68812, 6.985206, 6.134146], [5.68812, 2.74755, 5.157038]]}, "relaxed_by_dft_angstrom": {"symbols": ["Cu", "Cu", "Cu", "Cu", "Cu", "Cu", "Cu", "Cu", "Cu", "Cu", "Cu", "Cu", "Cu", "Cu", "Cu", "Cu", "Cu", "Cu", "Cu", "Cu", "Cu", "Cu", "Cu", "Cu", "Cu", "Cu", "Cu", "Cu", "Cu", "Cu", "Cu", "Cu", "Cu", "Cu", "Cu", "Cu", "Cu", "Cu", "Cu", "Cu", "Cu", "Cu", "Cu", "Cu", "Cu", "Cu", "Cu", "Cu", "Cu", "Cu", "Cu", "Cu", "Cu", "Cu", "Cu", "Cu", "Cu", "Cu", "Cu", "Cu", "Cu", "Cu", "Cu", "Cu", "Cu", "Cu", "Cu", "Cu", "Cu", "Cu", "Cu", "Cu", "Cu", "Cu", "Cu", "Cu", "Cu", "Cu", "Cu", "Cu", "Cu", "Cu", "Cu", "Cu", "Cu", "Cu", "Cu", "Cu", "Cu", "Cu", "Cu", "Cu", "Cu", "Cu", "Cu", "Cu"], "cell": [[7.587539, 0.0, 0.0], [0.0, 7.587539, 0.0], [0.0, 2.402721, 19.598203]], "positions": [[5.68812, 9.375625, 15.15162], [6.95271, 3.921961, 15.783178], [5.68812, 6.052104, 16.300645], [6.95271, 8.132839, 16.919518], [5.68812, 2.650113, 17.546011], [6.95271, 4.77967, 18.116128], [5.68812, 6.873918, 18.711357], [6.95271, 8.972831, 19.317715], [0.629761, 1.107482, 0.306869], [1.894351, 3.206395, 0.913228], [0.629761, 5.300643, 1.508456], [1.894351, 7.430201, 2.078573], [0.629761, 1.947474, 2.705067], [1.894351, 4.02821, 3.323939], [0.629761, 6.158352, 3.841406], [1.894351, 0.704688, 4.472964], [6.95271, 7.332763, 14.467547], [6.95271, 3.095107, 13.490438], [5.68812, 5.159107, 13.942937], [0.629761, 6.926762, 12.363475], [6.95271, 8.973816, 11.868933], [0.629761, 3.618457, 11.425226], [6.95271, 5.651525, 10.679329], [0.629761, 7.741264, 10.023437], [6.95271, 2.33905, 9.601147], [0.629761, 4.428788, 8.945255], [6.95271, 6.461857, 8.199358], [0.629761, 1.106497, 7.755652], [6.95271, 3.153552, 7.26111], [1.894351, 4.921206, 5.681647], [0.629761, 6.985206, 6.134146], [0.629761, 2.74755, 5.157038], [0.629761, 9.375625, 15.15162], [1.894351, 3.921961, 15.783178], [0.629761, 6.052104, 16.300645], [1.894351, 8.132839, 16.919518], [0.629761, 2.650113, 17.546011], [1.894351, 4.77967, 18.116128], [0.629761, 6.873918, 18.711357], [1.894351, 8.972831, 19.317715], [3.15894, 1.107482, 0.306869], [4.42353, 3.206395, 0.913228], [3.15894, 5.300643, 1.508456], [4.42353, 7.430201, 2.078573], [3.15894, 1.947474, 2.705067], [4.42353, 4.02821, 3.323939], [3.15894, 6.158352, 3.841406], [4.42353, 0.704688, 4.472964], [1.894351, 7.332763, 14.467547], [1.894351, 3.095107, 13.490438], [0.629761, 5.159107, 13.942937], [3.15894, 6.926762, 12.363475], [1.894351, 8.973816, 11.868933], [3.15894, 3.618457, 11.425226], [1.894351, 5.651525, 10.679329], [3.15894, 7.741264, 10.023437], [1.894351, 2.33905, 9.601147], [3.15894, 4.428788, 8.945255], [1.894351, 6.461857, 8.199358], [3.15894, 1.106497, 7.755652], [1.894351, 3.153552, 7.26111], [4.42353, 4.921206, 5.681647], [3.15894, 6.985206, 6.134146], [3.15894, 2.74755, 5.157038], [3.15894, 9.375625, 15.15162], [4.42353, 3.921961, 15.783178], [3.15894, 6.052104, 16.300645], [4.42353, 8.132839, 16.919518], [3.15894, 2.650113, 17.546011], [4.42353, 4.77967, 18.116128], [3.15894, 6.873918, 18.711357], [4.42353, 8.972831, 19.317715], [5.68812, 1.107482, 0.306869], [6.95271, 3.206395, 0.913228], [5.68812, 5.300643, 1.508456], [6.95271, 7.430201, 2.078573], [5.68812, 1.947474, 2.705067], [6.95271, 4.02821, 3.323939], [5.68812, 6.158352, 3.841406], [6.95271, 0.704688, 4.472964], [4.42353, 7.332763, 14.467547], [4.42353, 3.095107, 13.490438], [3.15894, 5.159107, 13.942937], [5.68812, 6.926762, 12.363475], [4.42353, 8.973816, 11.868933], [5.68812, 3.618457, 11.425226], [4.42353, 5.651525, 10.679329], [5.68812, 7.741264, 10.023437], [4.42353, 2.33905, 9.601147], [5.68812, 4.428788, 8.945255], [4.42353, 6.461857, 8.199358], [5.68812, 1.106497, 7.755652], [4.42353, 3.153552, 7.26111], [6.95271, 4.921206, 5.681647], [5.68812, 6.985206, 6.134146], [5.68812, 2.74755, 5.157038]]}}, {"cell": "Σ9(221) tilt boundary with one Ge", "site": "in place of one Cu, 0.0 Å from site 2, with like sites only 2.53 Å apart, 10 neighbours at 2.39–2.55 Å and the next at 3.49", "energy_from_the_grain_eV": -0.28, "k_mesh": [4, 4, 2], "energy_eV": -634264.2578432601, "stress_GPa": [[0.4842, -0.0, -0.0], [-0.0, -0.8685, -0.0455], [-0.0, -0.0455, -0.6293]], "total_site_moment_bohr_magnetons": 0.0, "start_made_by": "relaxation in the learned potential PET-OMat", "start_angstrom": {"symbols": ["Cu", "Cu", "Cu", "Cu", "Cu", "Cu", "Cu", "Cu", "Cu", "Cu", "Cu", "Cu", "Cu", "Cu", "Cu", "Cu", "Cu", "Cu", "Cu", "Cu", "Cu", "Cu", "Cu", "Cu", "Cu", "Cu", "Cu", "Cu", "Cu", "Cu", "Cu", "Cu", "Cu", "Cu", "Cu", "Cu", "Cu", "Cu", "Cu", "Cu", "Cu", "Cu", "Cu", "Cu", "Cu", "Cu", "Cu", "Cu", "Cu", "Cu", "Cu", "Cu", "Cu", "Cu", "Cu", "Cu", "Cu", "Cu", "Cu", "Cu", "Ge", "Cu", "Cu", "Cu", "Cu", "Cu", "Cu", "Cu", "Cu", "Cu", "Cu", "Cu", "Cu", "Cu", "Cu", "Cu", "Cu", "Cu", "Cu", "Cu", "Cu", "Cu", "Cu", "Cu", "Cu", "Cu", "Cu", "Cu", "Cu", "Cu", "Cu", "Cu", "Cu", "Cu", "Cu", "Cu"], "cell": [[7.587539, 0.0, 0.0], [0.0, 7.587539, 0.0], [0.0, 2.402721, 19.598203]], "positions": [[5.689064, 9.376751, 15.16069], [6.953297, 3.925476, 15.791038], [5.689064, 6.054374, 16.306164], [6.953732, 8.135031, 16.924553], [5.689064, 2.653479, 17.549495], [6.953508, 4.78261, 18.119555], [5.689064, 6.876948, 18.713095], [6.953342, 8.975676, 19.316887], [0.630709, 1.11077, 0.306532], [1.895295, 3.208243, 0.908014], [0.630377, 5.303904, 1.502769], [1.895295, 7.429078, 2.06973], [0.629784, 1.951008, 2.700358], [1.895295, 4.032114, 3.307889], [0.631009, 6.157723, 3.838079], [1.895295, 0.696316, 4.449834], [6.952742, 7.334556, 14.477514], [6.953161, 3.096376, 13.5052], [5.689064, 5.16104, 13.949221], [0.628816, 6.930085, 12.380487], [6.952948, 8.976749, 11.885283], [0.6289, 3.625452, 11.445055], [6.954849, 5.655811, 10.692553], [0.626875, 7.740247, 10.045134], [6.943152, 2.348126, 9.627897], [0.630145, 4.446265, 8.961278], [6.952367, 6.469724, 8.204077], [0.613157, 1.09808, 7.776195], [6.929094, 3.164345, 7.266202], [1.895295, 4.929544, 5.670625], [0.630954, 6.994917, 6.131866], [0.616789, 2.749199, 5.136587], [0.630902, 9.376581, 15.158342], [1.895295, 3.92495, 15.790717], [0.630496, 6.05459, 16.305358], [1.895295, 8.134859, 16.923411], [0.630483, 2.653109, 17.548596], [1.895295, 4.782472, 18.117729], [0.630604, 6.876361, 18.711795], [1.895295, 8.975065, 19.314059], [3.15988, 1.11077, 0.306532], [4.424478, 3.209669, 0.911009], [3.160212, 5.303904, 1.502769], [4.423323, 7.431575, 2.074308], [3.160805, 1.951008, 2.700358], [4.424981, 4.034349, 3.317093], [3.15958, 6.157723, 3.838079], [4.42402, 0.7053, 4.461815], [1.895295, 7.334455, 14.477763], [1.895295, 3.098719, 13.503849], [0.63044, 5.159838, 13.951345], [3.161773, 6.930085, 12.380487], [1.895295, 8.973894, 11.891588], [3.161689, 3.625452, 11.445055], [1.895295, 5.655792, 10.704357], [3.163715, 7.740247, 10.045134], [1.895295, 2.333544, 9.640875], [3.160444, 4.446265, 8.961278], [1.895295, 6.489543, 8.21501], [3.177432, 1.09808, 7.776195], [1.895295, 3.140129, 7.25699], [4.439326, 4.937164, 5.673482], [3.159635, 6.994917, 6.131866], [3.173801, 2.749199, 5.136587], [3.159687, 9.376581, 15.158342], [4.424831, 3.925476, 15.791038], [3.160093, 6.05459, 16.305358], [4.424397, 8.135031, 16.924553], [3.160106, 2.653109, 17.548596], [4.42462, 4.78261, 18.119555], [3.159986, 6.876361, 18.711795], [4.424786, 8.975676, 19.316887], [5.689064, 1.110244, 0.308019], [6.953651, 3.209669, 0.911009], [5.689064, 5.303444, 1.506414], [6.954806, 7.431575, 2.074308], [5.689064, 1.95174, 2.699553], [6.953148, 4.034349, 3.317093], [5.689064, 6.168918, 3.835716], [6.954109, 0.7053, 4.461815], [4.425386, 7.334556, 14.477514], [4.424967, 3.096376, 13.5052], [3.160149, 5.159838, 13.951345], [5.689064, 6.930168, 12.37441], [4.425181, 8.976749, 11.885283], [5.689064, 3.632454, 11.449975], [4.42328, 5.655811, 10.692553], [5.689064, 7.743717, 10.038009], [4.434976, 2.348126, 9.627897], [5.689064, 4.442774, 8.96132], [4.425762, 6.469724, 8.204077], [5.689064, 1.106422, 7.775928], [4.449035, 3.164345, 7.266202], [6.938802, 4.937164, 5.673482], [5.689064, 7.007121, 6.135153], [5.689064, 2.749453, 5.146753]]}, "relaxed_by_dft_angstrom": {"symbols": ["Cu", "Cu", "Cu", "Cu", "Cu", "Cu", "Cu", "Cu", "Cu", "Cu", "Cu", "Cu", "Cu", "Cu", "Cu", "Cu", "Cu", "Cu", "Cu", "Cu", "Cu", "Cu", "Cu", "Cu", "Cu", "Cu", "Cu", "Cu", "Cu", "Cu", "Cu", "Cu", "Cu", "Cu", "Cu", "Cu", "Cu", "Cu", "Cu", "Cu", "Cu", "Cu", "Cu", "Cu", "Cu", "Cu", "Cu", "Cu", "Cu", "Cu", "Cu", "Cu", "Cu", "Cu", "Cu", "Cu", "Cu", "Cu", "Cu", "Cu", "Ge", "Cu", "Cu", "Cu", "Cu", "Cu", "Cu", "Cu", "Cu", "Cu", "Cu", "Cu", "Cu", "Cu", "Cu", "Cu", "Cu", "Cu", "Cu", "Cu", "Cu", "Cu", "Cu", "Cu", "Cu", "Cu", "Cu", "Cu", "Cu", "Cu", "Cu", "Cu", "Cu", "Cu", "Cu", "Cu"], "cell": [[7.587539, 0.0, 0.0], [0.0, 7.587539, 0.0], [0.0, 2.402721, 19.598203]], "positions": [[5.689064, 9.382998, 15.160674], [6.952296, 3.926358, 15.789178], [5.689064, 6.055584, 16.310395], [6.954393, 8.139716, 16.92408], [5.689064, 2.654485, 17.54782], [6.95341, 4.784102, 18.122079], [5.689064, 6.877974, 18.711981], [6.953685, 8.976897, 19.318943], [0.63119, 1.10845, 0.307159], [1.895295, 3.206567, 0.911593], [0.631207, 5.303134, 1.50084], [1.895295, 7.428177, 2.074252], [0.631123, 1.946733, 2.703801], [1.895295, 4.032047, 3.307977], [0.630851, 6.156286, 3.839944], [1.895295, 0.690532, 4.455875], [6.952472, 7.333976, 14.485447], [6.95183, 3.104693, 13.498171], [5.689064, 5.168131, 13.959889], [0.628356, 6.934701, 12.382175], [6.954477, 8.983438, 11.876854], [0.628593, 3.624058, 11.430754], [6.955922, 5.658618, 10.689582], [0.628447, 7.744363, 10.048352], [6.943239, 2.345325, 9.618488], [0.630791, 4.443647, 8.959865], [6.95252, 6.476883, 8.221816], [0.616696, 1.090242, 7.778984], [6.928688, 3.154609, 7.263006], [1.895295, 4.922296, 5.669598], [0.626817, 6.981614, 6.136935], [0.617917, 2.753367, 5.128142], [0.630709, 9.384511, 15.157452], [1.895295, 3.92677, 15.789225], [0.63066, 6.055784, 16.308348], [1.895295, 8.140208, 16.9222], [0.630314, 2.655673, 17.546365], [1.895295, 4.78441, 18.120522], [0.631173, 6.877528, 18.710387], [1.895295, 8.976868, 19.314413], [3.159399, 1.10845, 0.307159], [4.423896, 3.20725, 0.912493], [3.159383, 5.303134, 1.50084], [4.423857, 7.431587, 2.078083], [3.159467, 1.946733, 2.703801], [4.424591, 4.034122, 3.313623], [3.159738, 6.156286, 3.839944], [4.423824, 0.700865, 4.466296], [1.895295, 7.33502, 14.484466], [1.895295, 3.108365, 13.496636], [0.629691, 5.166265, 13.961387], [3.162233, 6.934701, 12.382175], [1.895295, 8.980606, 11.884392], [3.161997, 3.624058, 11.430754], [1.895295, 5.657045, 10.70225], [3.162143, 7.744363, 10.048352], [1.895295, 2.332693, 9.635275], [3.159798, 4.443647, 8.959865], [1.895295, 6.487922, 8.226007], [3.173894, 1.090242, 7.778984], [1.895295, 3.133273, 7.260782], [4.440146, 4.926715, 5.662747], [3.163773, 6.981614, 6.136935], [3.172672, 2.753367, 5.128142], [3.15988, 9.384511, 15.157452], [4.425832, 3.926358, 15.789178], [3.15993, 6.055784, 16.308348], [4.423736, 8.139716, 16.92408], [3.160275, 2.655673, 17.546365], [4.424718, 4.784102, 18.122079], [3.159417, 6.877528, 18.710387], [4.424443, 8.976897, 19.318943], [5.689064, 1.108676, 0.306624], [6.954233, 3.20725, 0.912493], [5.689064, 5.30082, 1.50491], [6.954271, 7.431587, 2.078083], [5.689064, 1.948099, 2.700691], [6.953537, 4.034122, 3.313623], [5.689064, 6.169424, 3.835737], [6.954305, 0.700865, 4.466296], [4.425656, 7.333976, 14.485447], [4.426299, 3.104693, 13.498171], [3.160899, 5.166265, 13.961387], [5.689064, 6.935013, 12.375638], [4.423651, 8.983438, 11.876854], [5.689064, 3.627713, 11.431204], [4.422207, 5.658618, 10.689582], [5.689064, 7.75018, 10.045486], [4.434889, 2.345325, 9.618488], [5.689064, 4.441371, 8.95995], [4.425608, 6.476883, 8.221816], [5.689064, 1.098611, 7.781682], [4.44944, 3.154609, 7.263006], [6.937982, 4.926715, 5.662747], [5.689064, 6.992437, 6.14217], [5.689064, 2.751765, 5.134975]]}}, {"cell": "Σ9(221) tilt boundary with one Ge", "site": "in place of one Cu, 0.0 Å from site 5, with like sites only 2.53 Å apart, 11 neighbours at 2.49–2.61 Å and the next at 3.11", "energy_from_the_grain_eV": -0.181, "k_mesh": [4, 4, 2], "energy_eV": -634264.1586441181, "stress_GPa": [[0.5351, -0.0, -0.0], [-0.0, -0.8843, -0.0098], [-0.0, -0.0098, -0.6533]], "total_site_moment_bohr_magnetons": 0.0, "start_made_by": "relaxation in the learned potential PET-OMat", "start_angstrom": {"symbols": ["Cu", "Cu", "Cu", "Cu", "Cu", "Cu", "Cu", "Cu", "Cu", "Cu", "Cu", "Cu", "Cu", "Cu", "Cu", "Cu", "Cu", "Cu", "Cu", "Cu", "Cu", "Cu", "Cu", "Cu", "Cu", "Cu", "Cu", "Cu", "Cu", "Cu", "Cu", "Cu", "Cu", "Cu", "Cu", "Cu", "Cu", "Cu", "Cu", "Cu", "Cu", "Cu", "Cu", "Cu", "Cu", "Cu", "Cu", "Cu", "Cu", "Cu", "Cu", "Cu", "Cu", "Cu", "Cu", "Cu", "Cu", "Cu", "Cu", "Cu", "Cu", "Cu", "Cu", "Cu", "Cu", "Cu", "Cu", "Cu", "Cu", "Cu", "Cu", "Cu", "Cu", "Cu", "Cu", "Cu", "Cu", "Cu", "Cu", "Cu", "Cu", "Cu", "Cu", "Cu", "Cu", "Cu", "Cu", "Cu", "Cu", "Cu", "Cu", "Cu", "Cu", "Cu", "Cu", "Ge"], "cell": [[7.587539, 0.0, 0.0], [0.0, 7.587539, 0.0], [0.0, 2.402721, 19.598203]], "positions": [[5.689064, 9.37839, 15.153553], [6.953971, 3.925935, 15.786105], [5.689064, 6.0556, 16.301409], [6.953607, 8.136924, 16.918619], [5.689064, 2.654446, 17.545108], [6.953688, 4.784038, 18.113837], [5.689064, 6.878886, 18.705539], [6.954074, 8.975955, 19.312158], [0.6318, 1.111557, 0.30142], [1.895295, 3.216365, 0.903892], [0.630721, 5.305724, 1.505628], [1.895295, 7.429881, 2.071777], [0.639274, 1.953414, 2.687627], [1.895295, 4.0395, 3.321076], [0.631724, 6.168869, 3.842918], [1.895295, 0.709227, 4.459421], [6.954218, 7.33558, 14.473624], [6.954331, 3.098568, 13.49867], [5.689064, 5.159838, 13.949285], [0.631831, 6.9318, 12.373465], [6.953508, 8.974107, 11.884198], [0.631715, 3.620743, 11.438826], [6.954653, 5.650663, 10.69829], [0.630276, 7.737943, 10.035741], [6.955804, 2.34079, 9.623411], [0.630399, 4.431449, 8.963814], [6.956117, 6.454409, 8.204206], [0.635244, 1.105811, 7.77921], [6.961175, 3.154512, 7.288077], [1.895295, 4.932542, 5.690608], [0.635925, 7.006298, 6.138711], [0.647722, 2.754531, 5.160304], [0.63093, 9.378128, 15.154325], [1.895295, 3.926176, 15.785649], [0.630756, 6.055806, 16.301096], [1.895295, 8.136539, 16.920378], [0.630659, 2.654152, 17.544701], [1.895295, 4.784814, 18.114243], [0.630326, 6.879532, 18.707812], [1.895295, 8.97637, 19.314589], [3.15879, 1.111557, 0.30142], [4.422739, 3.213083, 0.903176], [3.159868, 5.305724, 1.505628], [4.422752, 7.431214, 2.070168], [3.151315, 1.953414, 2.687627], [4.419207, 4.047918, 3.311672], [3.158865, 6.168869, 3.842918], [4.41813, 0.698881, 4.459363], [1.895295, 7.335603, 14.473516], [1.895295, 3.096958, 13.498263], [0.630937, 5.161418, 13.945421], [3.158758, 6.9318, 12.373465], [1.895295, 8.976156, 11.877631], [3.158874, 3.620743, 11.438826], [1.895295, 5.653385, 10.693531], [3.160314, 7.737943, 10.035741], [1.895295, 2.341853, 9.615797], [3.16019, 4.431449, 8.963814], [1.895295, 6.458104, 8.204778], [3.155346, 1.105811, 7.77921], [1.895295, 3.162258, 7.277244], [4.409172, 4.950144, 5.703454], [3.154665, 7.006298, 6.138711], [3.142868, 2.754531, 5.160304], [3.15966, 9.378128, 15.154325], [4.424157, 3.925935, 15.786105], [3.159834, 6.055806, 16.301096], [4.424521, 8.136924, 16.918619], [3.159931, 2.654152, 17.544701], [4.42444, 4.784038, 18.113837], [3.160263, 6.879532, 18.707812], [4.424055, 8.975955, 19.312158], [5.689064, 1.111299, 0.302104], [6.955389, 3.213083, 0.903176], [5.689064, 5.306785, 1.499725], [6.955377, 7.431214, 2.070168], [5.689064, 1.951166, 2.6779], [6.958921, 4.047918, 3.311672], [5.689064, 6.169461, 3.84206], [6.959999, 0.698881, 4.459363], [4.423911, 7.33558, 14.473624], [4.423798, 3.098568, 13.49867], [3.159652, 5.161418, 13.945421], [5.689064, 6.928224, 12.378824], [4.42462, 8.974107, 11.884198], [5.689064, 3.620183, 11.440606], [4.423475, 5.650663, 10.69829], [5.689064, 7.730534, 10.050308], [4.422324, 2.34079, 9.623411], [5.689064, 4.431458, 8.967286], [4.422011, 6.454409, 8.204206], [5.689064, 1.088175, 7.814476], [4.416953, 3.154512, 7.288077], [6.968956, 4.950144, 5.703454], [5.689064, 6.997436, 6.146535], [5.689064, 2.731698, 5.191619]]}, "relaxed_by_dft_angstrom": {"symbols": ["Cu", "Cu", "Cu", "Cu", "Cu", "Cu", "Cu", "Cu", "Cu", "Cu", "Cu", "Cu", "Cu", "Cu", "Cu", "Cu", "Cu", "Cu", "Cu", "Cu", "Cu", "Cu", "Cu", "Cu", "Cu", "Cu", "Cu", "Cu", "Cu", "Cu", "Cu", "Cu", "Cu", "Cu", "Cu", "Cu", "Cu", "Cu", "Cu", "Cu", "Cu", "Cu", "Cu", "Cu", "Cu", "Cu", "Cu", "Cu", "Cu", "Cu", "Cu", "Cu", "Cu", "Cu", "Cu", "Cu", "Cu", "Cu", "Cu", "Cu", "Cu", "Cu", "Cu", "Cu", "Cu", "Cu", "Cu", "Cu", "Cu", "Cu", "Cu", "Cu", "Cu", "Cu", "Cu", "Cu", "Cu", "Cu", "Cu", "Cu", "Cu", "Cu", "Cu", "Cu", "Cu", "Cu", "Cu", "Cu", "Cu", "Cu", "Cu", "Cu", "Cu", "Cu", "Cu", "Ge"], "cell": [[7.587539, 0.0, 0.0], [0.0, 7.587539, 0.0], [0.0, 2.402721, 19.598203]], "positions": [[5.689064, 9.385492, 15.154916], [6.95426, 3.925868, 15.785878], [5.689064, 6.056035, 16.305143], [6.953486, 8.140613, 16.918389], [5.689064, 2.656866, 17.545132], [6.95382, 4.784894, 18.117829], [5.689064, 6.879779, 18.705062], [6.953777, 8.977862, 19.313808], [0.631755, 1.110636, 0.302467], [1.895295, 3.213652, 0.908054], [0.630174, 5.306224, 1.502146], [1.895295, 7.432739, 2.075279], [0.640033, 1.952022, 2.690581], [1.895295, 4.044907, 3.315264], [0.630199, 6.171643, 3.842806], [1.895295, 0.702677, 4.461855], [6.953862, 7.336175, 14.479978], [6.954866, 3.106536, 13.493341], [5.689064, 5.165294, 13.959368], [0.631488, 6.931078, 12.374539], [6.953746, 8.978186, 11.878934], [0.631659, 3.617356, 11.426459], [6.954712, 5.651207, 10.6928], [0.630041, 7.739968, 10.041537], [6.954595, 2.337744, 9.615098], [0.63026, 4.426847, 8.961405], [6.956009, 6.454342, 8.214209], [0.635969, 1.097228, 7.786652], [6.963548, 3.148861, 7.279699], [1.895295, 4.924132, 5.678787], [0.637327, 6.994061, 6.145017], [0.649913, 2.758315, 5.147477], [0.630478, 9.38407, 15.154645], [1.895295, 3.926734, 15.786594], [0.630589, 6.056808, 16.306357], [1.895295, 8.140888, 16.920941], [0.630886, 2.654857, 17.543934], [1.895295, 4.785509, 18.118169], [0.629863, 6.879725, 18.707704], [1.895295, 8.977438, 19.317563], [3.158834, 1.110636, 0.302467], [4.424202, 3.212353, 0.909437], [3.160416, 5.306224, 1.502146], [4.423196, 7.43371, 2.076092], [3.150556, 1.952022, 2.690581], [4.419982, 4.050138, 3.308868], [3.16039, 6.171643, 3.842806], [4.419546, 0.697242, 4.466775], [1.895295, 7.335507, 14.480494], [1.895295, 3.105158, 13.494462], [0.631039, 5.167536, 13.96014], [3.159101, 6.931078, 12.374539], [1.895295, 8.979057, 11.875255], [3.15893, 3.617356, 11.426459], [1.895295, 5.651967, 10.689681], [3.160548, 7.739968, 10.041537], [1.895295, 2.339237, 9.610636], [3.160329, 4.426847, 8.961405], [1.895295, 6.461587, 8.219308], [3.154621, 1.097228, 7.786652], [1.895295, 3.154219, 7.272643], [4.407392, 4.943721, 5.688259], [3.153262, 6.994061, 6.145017], [3.140677, 2.758315, 5.147477], [3.160111, 9.38407, 15.154645], [4.423869, 3.925868, 15.785878], [3.16, 6.056808, 16.306357], [4.424643, 8.140613, 16.918389], [3.159704, 2.654857, 17.543934], [4.424308, 4.784894, 18.117829], [3.160727, 6.879725, 18.707704], [4.424351, 8.977862, 19.313808], [5.689064, 1.109517, 0.304735], [6.953927, 3.212353, 0.909437], [5.689064, 5.307185, 1.498215], [6.954932, 7.43371, 2.076092], [5.689064, 1.94933, 2.683678], [6.958146, 4.050138, 3.308868], [5.689064, 6.172422, 3.842626], [6.958583, 0.697242, 4.466775], [4.424266, 7.336175, 14.479978], [4.423262, 3.106536, 13.493341], [3.159551, 5.167536, 13.96014], [5.689064, 6.92935, 12.377155], [4.424382, 8.978186, 11.878934], [5.689064, 3.616349, 11.427421], [4.423416, 5.651207, 10.6928], [5.689064, 7.734617, 10.050096], [4.423533, 2.337744, 9.615098], [5.689064, 4.426401, 8.965264], [4.422119, 6.454342, 8.214209], [5.689064, 1.085019, 7.810737], [4.41458, 3.148861, 7.279699], [6.970736, 4.943721, 5.688259], [5.689064, 6.983792, 6.151888], [5.689064, 2.740594, 5.175878]]}}, {"cell": "Σ9(221) tilt boundary with one Ge", "site": "in place of one Cu, 0.0 Å from site 4, with like sites only 2.53 Å apart, 10 neighbours at 2.37–2.59 Å and the next at 3.04", "energy_from_the_grain_eV": -0.134, "k_mesh": [4, 4, 2], "energy_eV": -634264.1095990752, "stress_GPa": [[0.557, -0.0, -0.0], [-0.0, -0.912, -0.1488], [-0.0, -0.1488, -0.7265]], "total_site_moment_bohr_magnetons": 0.0, "start_made_by": "relaxation in the learned potential PET-OMat", "start_angstrom": {"symbols": ["Cu", "Cu", "Cu", "Cu", "Cu", "Cu", "Cu", "Cu", "Cu", "Cu", "Cu", "Cu", "Cu", "Cu", "Cu", "Cu", "Cu", "Cu", "Cu", "Cu", "Cu", "Cu", "Cu", "Cu", "Cu", "Cu", "Cu", "Cu", "Cu", "Cu", "Cu", "Cu", "Cu", "Cu", "Cu", "Cu", "Cu", "Cu", "Cu", "Cu", "Cu", "Cu", "Cu", "Cu", "Cu", "Cu", "Cu", "Cu", "Cu", "Cu", "Cu", "Cu", "Cu", "Cu", "Cu", "Cu", "Cu", "Cu", "Cu", "Cu", "Cu", "Ge", "Cu", "Cu", "Cu", "Cu", "Cu", "Cu", "Cu", "Cu", "Cu", "Cu", "Cu", "Cu", "Cu", "Cu", "Cu", "Cu", "Cu", "Cu", "Cu", "Cu", "Cu", "Cu", "Cu", "Cu", "Cu", "Cu", "Cu", "Cu", "Cu", "Cu", "Cu", "Cu", "Cu", "Cu"], "cell": [[7.587539, 0.0, 0.0], [0.0, 7.587539, 0.0], [0.0, 2.402721, 19.598203]], "positions": [[5.689807, 9.378351, 15.154044], [6.953425, 3.926974, 15.785086], [5.689014, 6.05126, 16.302791], [6.953829, 8.13277, 16.922136], [5.689381, 2.649855, 17.542581], [6.953255, 4.777485, 18.1161], [5.688818, 6.870014, 18.708327], [6.954772, 8.968879, 19.312536], [0.630705, 1.102848, 0.30218], [1.894663, 3.198997, 0.90851], [0.630705, 5.292961, 1.507268], [1.894088, 7.422346, 2.069197], [0.630705, 1.935833, 2.698796], [1.887892, 4.009571, 3.319085], [0.630705, 6.153416, 3.838432], [1.89345, 0.696025, 4.461244], [6.953309, 7.334183, 14.483179], [6.955221, 3.104272, 13.500848], [5.688256, 5.166472, 13.938294], [0.630705, 6.954698, 12.384781], [6.953035, 8.992326, 11.877866], [0.630705, 3.634325, 11.439193], [6.954861, 5.674955, 10.710809], [0.630705, 7.758491, 10.042008], [6.95488, 2.351124, 9.615781], [0.630705, 4.452697, 8.976712], [6.956164, 6.48014, 8.221295], [0.630705, 1.109955, 7.768202], [6.96786, 3.16917, 7.292445], [1.874232, 4.916543, 5.685336], [0.630705, 6.995865, 6.139965], [0.630705, 2.729544, 5.172953], [0.630705, 9.378181, 15.154657], [1.895524, 3.926974, 15.785086], [0.630705, 6.051755, 16.306227], [1.895119, 8.13277, 16.922136], [0.630705, 2.65061, 17.543227], [1.895694, 4.777485, 18.1161], [0.630705, 6.870653, 18.712076], [1.894177, 8.968879, 19.312536], [3.159512, 1.100856, 0.300955], [4.424474, 3.194721, 0.901675], [3.158576, 5.291858, 1.496281], [4.424474, 7.421774, 2.066877], [3.156928, 1.936673, 2.697153], [4.424474, 4.003496, 3.294076], [3.145418, 6.156094, 3.819394], [4.424474, 0.706117, 4.456852], [1.89564, 7.334183, 14.483179], [1.893728, 3.104272, 13.500848], [0.630705, 5.168228, 13.943861], [3.16019, 6.95632, 12.382067], [1.895914, 8.992326, 11.877866], [3.159681, 3.634869, 11.443582], [1.894088, 5.674955, 10.710809], [3.157531, 7.760564, 10.034394], [1.894069, 2.351124, 9.615781], [3.153484, 4.447048, 8.990411], [1.892784, 6.48014, 8.221295], [3.162925, 1.130658, 7.753785], [1.881089, 3.16917, 7.292445], [4.424474, 4.92516, 5.657992], [3.150188, 6.997851, 6.143874], [3.144527, 2.706357, 5.17946], [3.159142, 9.378351, 15.154044], [4.424474, 3.925667, 15.782085], [3.159935, 6.05126, 16.302791], [4.424474, 8.132536, 16.919433], [3.159568, 2.649855, 17.542581], [4.424474, 4.775855, 18.111768], [3.16013, 6.870014, 18.708327], [4.424474, 8.968733, 19.308553], [5.689437, 1.100856, 0.300955], [6.954286, 3.198997, 0.90851], [5.690373, 5.291858, 1.496281], [6.954861, 7.422346, 2.069197], [5.69202, 1.936673, 2.697153], [6.961056, 4.009571, 3.319085], [5.703531, 6.156094, 3.819394], [6.955499, 0.696025, 4.461244], [4.424474, 7.335, 14.481579], [4.424474, 3.098844, 13.498782], [3.160692, 5.166472, 13.938294], [5.688759, 6.95632, 12.382067], [4.424474, 8.9938, 11.865497], [5.689268, 3.634869, 11.443582], [4.424474, 5.674519, 10.710838], [5.691418, 7.760564, 10.034394], [4.424474, 2.357183, 9.603946], [5.695465, 4.447048, 8.990411], [4.424474, 6.492924, 8.239435], [5.686024, 1.130658, 7.753785], [4.424474, 3.200976, 7.281188], [6.974717, 4.916543, 5.685336], [5.69876, 6.997851, 6.143874], [5.704422, 2.706357, 5.17946]]}, "relaxed_by_dft_angstrom": {"symbols": ["Cu", "Cu", "Cu", "Cu", "Cu", "Cu", "Cu", "Cu", "Cu", "Cu", "Cu", "Cu", "Cu", "Cu", "Cu", "Cu", "Cu", "Cu", "Cu", "Cu", "Cu", "Cu", "Cu", "Cu", "Cu", "Cu", "Cu", "Cu", "Cu", "Cu", "Cu", "Cu", "Cu", "Cu", "Cu", "Cu", "Cu", "Cu", "Cu", "Cu", "Cu", "Cu", "Cu", "Cu", "Cu", "Cu", "Cu", "Cu", "Cu", "Cu", "Cu", "Cu", "Cu", "Cu", "Cu", "Cu", "Cu", "Cu", "Cu", "Cu", "Cu", "Ge", "Cu", "Cu", "Cu", "Cu", "Cu", "Cu", "Cu", "Cu", "Cu", "Cu", "Cu", "Cu", "Cu", "Cu", "Cu", "Cu", "Cu", "Cu", "Cu", "Cu", "Cu", "Cu", "Cu", "Cu", "Cu", "Cu", "Cu", "Cu", "Cu", "Cu", "Cu", "Cu", "Cu", "Cu"], "cell": [[7.587539, 0.0, 0.0], [0.0, 7.587539, 0.0], [0.0, 2.402721, 19.598203]], "positions": [[5.689471, 9.382642, 15.154469], [6.953618, 3.927653, 15.784194], [5.688928, 6.051086, 16.307095], [6.95341, 8.135432, 16.923628], [5.689613, 2.650012, 17.540265], [6.953228, 4.777619, 18.118817], [5.688824, 6.869961, 18.708923], [6.95457, 8.969688, 19.314743], [0.630705, 1.101113, 0.303075], [1.895342, 3.196624, 0.911522], [0.630705, 5.290983, 1.505271], [1.893688, 7.423548, 2.072967], [0.630705, 1.933496, 2.702319], [1.887668, 4.012466, 3.310918], [0.630705, 6.156868, 3.837851], [1.895423, 0.689475, 4.468059], [6.953532, 7.331885, 14.492031], [6.955708, 3.109782, 13.498115], [5.689078, 5.171371, 13.948901], [0.630705, 6.955652, 12.385354], [6.952398, 8.998264, 11.872705], [0.630705, 3.637201, 11.430168], [6.954524, 5.676843, 10.703957], [0.630705, 7.76672, 10.051354], [6.954834, 2.353211, 9.609057], [0.630705, 4.452754, 8.970061], [6.95777, 6.492404, 8.241306], [0.630705, 1.105667, 7.773144], [6.968828, 3.161686, 7.283175], [1.87409, 4.907429, 5.66658], [0.630705, 6.980372, 6.1485], [0.630705, 2.728927, 5.157752], [0.630705, 9.381346, 15.157007], [1.895331, 3.927653, 15.784194], [0.630705, 6.051266, 16.310381], [1.895539, 8.135432, 16.923628], [0.630705, 2.651679, 17.542185], [1.895721, 4.777619, 18.118817], [0.630705, 6.870572, 18.711863], [1.894379, 8.969688, 19.314743], [3.160173, 1.098387, 0.300713], [4.424474, 3.193097, 0.9055], [3.159056, 5.292428, 1.494885], [4.424474, 7.42052, 2.070578], [3.158088, 1.933055, 2.700036], [4.424474, 4.00799, 3.290792], [3.146164, 6.157731, 3.821661], [4.424474, 0.701477, 4.462056], [1.895417, 7.331885, 14.492031], [1.893241, 3.109782, 13.498115], [0.630705, 5.172331, 13.953199], [3.159956, 6.958332, 12.382583], [1.89655, 8.998264, 11.872705], [3.158832, 3.634909, 11.434608], [1.894425, 5.676843, 10.703957], [3.157882, 7.766066, 10.038932], [1.894114, 2.353211, 9.609057], [3.152815, 4.444874, 8.9868], [1.891179, 6.492404, 8.241306], [3.163184, 1.123458, 7.75769], [1.880121, 3.161686, 7.283175], [4.424474, 4.916548, 5.652938], [3.150378, 6.983412, 6.152295], [3.144802, 2.713373, 5.162369], [3.159478, 9.382642, 15.154469], [4.424474, 3.925815, 15.781974], [3.160021, 6.051086, 16.307095], [4.424474, 8.134911, 16.919103], [3.159335, 2.650012, 17.540265], [4.424474, 4.776769, 18.114958], [3.160125, 6.869961, 18.708923], [4.424474, 8.969739, 19.308676], [5.688776, 1.098387, 0.300713], [6.953607, 3.196624, 0.911522], [5.689893, 5.292428, 1.494885], [6.95526, 7.423548, 2.072967], [5.690861, 1.933055, 2.700036], [6.96128, 4.012466, 3.310918], [5.702784, 6.157731, 3.821661], [6.953526, 0.689475, 4.468059], [4.424474, 7.33245, 14.488135], [4.424474, 3.105593, 13.494805], [3.15987, 5.171371, 13.948901], [5.688992, 6.958332, 12.382583], [4.424474, 8.999544, 11.860421], [5.690117, 3.634909, 11.434608], [4.424474, 5.675692, 10.703781], [5.691066, 7.766066, 10.038932], [4.424474, 2.358569, 9.599244], [5.696134, 4.444874, 8.9868], [4.424474, 6.493244, 8.252561], [5.685765, 1.123458, 7.75769], [4.424474, 3.189969, 7.275801], [6.974858, 4.907429, 5.66658], [5.698571, 6.983412, 6.152295], [5.704147, 2.713373, 5.162369]]}}, {"cell": "clean Σ5(100) twist boundary", "dft_version": "0.2.0", "k_mesh": [4, 4, 2], "energy_eV": -663116.5369925527, "stress_GPa": [[1.9178, -0.0, -0.0], [-0.0, 1.9178, -0.0], [-0.0, -0.0, 0.3681]], "total_site_moment_bohr_magnetons": 0.0, "start_made_by": "relaxation in the learned potential PET-OMat", "start_angstrom": {"symbols": ["Cu", "Cu", "Cu", "Cu", "Cu", "Cu", "Cu", "Cu", "Cu", "Cu", "Cu", "Cu", "Cu", "Cu", "Cu", "Cu", "Cu", "Cu", "Cu", "Cu", "Cu", "Cu", "Cu", "Cu", "Cu", "Cu", "Cu", "Cu", "Cu", "Cu", "Cu", "Cu", "Cu", "Cu", "Cu", "Cu", "Cu", "Cu", "Cu", "Cu", "Cu", "Cu", "Cu", "Cu", "Cu", "Cu", "Cu", "Cu", "Cu", "Cu", "Cu", "Cu", "Cu", "Cu", "Cu", "Cu", "Cu", "Cu", "Cu", "Cu", "Cu", "Cu", "Cu", "Cu", "Cu", "Cu", "Cu", "Cu", "Cu", "Cu", "Cu", "Cu", "Cu", "Cu", "Cu", "Cu", "Cu", "Cu", "Cu", "Cu", "Cu", "Cu", "Cu", "Cu", "Cu", "Cu", "Cu", "Cu", "Cu", "Cu", "Cu", "Cu", "Cu", "Cu", "Cu", "Cu", "Cu", "Cu", "Cu", "Cu"], "cell": [[7.587539, -2.52918, 0.0], [2.52918, 7.587539, 0.0], [0.0, 0.0, 18.470154]], "positions": [[7.261656, 2.404228, 14.941692], [2.287667, 2.34322, 14.941692], [2.275986, 4.945088, 14.718425], [9.851844, 5.017777, 14.941692], [7.407034, -0.10159, 14.941692], [8.618643, 3.662441, 16.676034], [3.520868, 3.698556, 16.676034], [6.051698, 1.131611, 16.676034], [1.011396, 1.151319, 16.74681], [8.616992, 1.171027, 16.676034], [9.851674, 4.936952, 0.010568], [7.326209, -0.10142, 0.010568], [7.342481, 2.404058, 0.010568], [2.287837, 2.424045, 0.010568], [2.275986, 4.945088, 0.010568], [1.011396, 1.151319, 1.74448], [8.616992, 1.171027, 1.815255], [8.618643, 3.662441, 1.815255], [3.520868, 3.698556, 1.815255], [6.051698, 1.131611, 1.815255], [2.287667, 2.34322, 3.549598], [2.275986, 4.945088, 3.772865], [4.793484, 2.488598, 3.549598], [7.407034, -0.10159, 3.549598], [7.261656, 2.404228, 3.549598], [8.144241, 2.110033, 12.784675], [2.581862, 3.225805, 12.784675], [9.557648, 4.135192, 12.784675], [6.524449, 0.192605, 12.784675], [1.011396, 1.151319, 13.007942], [2.275986, 4.945088, 10.979556], [4.32593, 3.430202, 11.050332], [6.320052, 1.936674, 11.050332], [8.348638, 0.365964, 11.050332], [7.81358, 3.930795, 11.050332], [6.58921, 0.144246, 9.245645], [1.011396, 1.151319, 9.245645], [8.07948, 2.158392, 9.245645], [2.533503, 3.161043, 9.245645], [9.606008, 4.199954, 9.245645], [8.348638, 0.365964, 7.440958], [2.755221, 1.401616, 7.440958], [2.275986, 4.945088, 7.511734], [4.32593, 3.430202, 7.440958], [6.320052, 1.936674, 7.440958], [2.581862, 3.225805, 5.706615], [9.557648, 4.135192, 5.706615], [6.524449, 0.192605, 5.706615], [1.011396, 1.151319, 5.483348], [8.144241, 2.110033, 5.706615], [2.203297, -0.124952, 14.941692], [7.346026, 4.872399, 14.941692], [4.805165, -0.113271, 14.718425], [4.793484, 2.488598, 14.941692], [4.877854, 4.956769, 14.941692], [3.560284, 1.133261, 16.676034], [6.050047, -1.359803, 16.676034], [3.522518, 6.18997, 16.676034], [6.069755, 3.680498, 16.74681], [6.087813, 6.229386, 16.676034], [4.793315, 2.407773, 0.010568], [4.797029, 4.956939, 0.010568], [2.284122, -0.125121, 0.010568], [7.346196, 4.953224, 0.010568], [4.805165, -0.113271, 0.010568], [6.069755, 3.680498, 1.74448], [6.087813, 6.229386, 1.815255], [3.560284, 1.133261, 1.815255], [6.050047, -1.359803, 1.815255], [3.522518, 6.18997, 1.815255], [7.346026, 4.872399, 3.549598], [4.805165, -0.113271, 3.772865], [9.851844, 5.017777, 3.549598], [4.877854, 4.956769, 3.549598], [2.203297, -0.124952, 3.549598], [3.085882, -0.419147, 12.784675], [7.640221, 5.754985, 12.784675], [4.499289, 1.606012, 12.784675], [3.995269, 5.250964, 12.784675], [6.069755, 3.680498, 13.007942], [4.805165, -0.113271, 10.979556], [6.85511, -1.628157, 11.050332], [3.790872, 6.995033, 11.050332], [5.819459, 5.424323, 11.050332], [2.755221, 1.401616, 11.050332], [4.060031, 5.202605, 9.245645], [6.069755, 3.680498, 9.245645], [3.021121, -0.370788, 9.245645], [7.591862, 5.690223, 9.245645], [4.547649, 1.670774, 9.245645], [5.819459, 5.424323, 7.440958], [7.81358, 3.930795, 7.440958], [4.805165, -0.113271, 7.511734], [6.85511, -1.628157, 7.440958], [3.790872, 6.995033, 7.440958], [7.640221, 5.754985, 5.706615], [4.499289, 1.606012, 5.706615], [3.995269, 5.250964, 5.706615], [6.069755, 3.680498, 5.483348], [3.085882, -0.419147, 5.706615]]}, "relaxed_by_dft_angstrom": {"symbols": ["Cu", "Cu", "Cu", "Cu", "Cu", "Cu", "Cu", "Cu", "Cu", "Cu", "Cu", "Cu", "Cu", "Cu", "Cu", "Cu", "Cu", "Cu", "Cu", "Cu", "Cu", "Cu", "Cu", "Cu", "Cu", "Cu", "Cu", "Cu", "Cu", "Cu", "Cu", "Cu", "Cu", "Cu", "Cu", "Cu", "Cu", "Cu", "Cu", "Cu", "Cu", "Cu", "Cu", "Cu", "Cu", "Cu", "Cu", "Cu", "Cu", "Cu", "Cu", "Cu", "Cu", "Cu", "Cu", "Cu", "Cu", "Cu", "Cu", "Cu", "Cu", "Cu", "Cu", "Cu", "Cu", "Cu", "Cu", "Cu", "Cu", "Cu", "Cu", "Cu", "Cu", "Cu", "Cu", "Cu", "Cu", "Cu", "Cu", "Cu", "Cu", "Cu", "Cu", "Cu", "Cu", "Cu", "Cu", "Cu", "Cu", "Cu", "Cu", "Cu", "Cu", "Cu", "Cu", "Cu", "Cu", "Cu", "Cu", "Cu"], "cell": [[7.587539, -2.52918, 0.0], [2.52918, 7.587539, 0.0], [0.0, 0.0, 18.470154]], "positions": [[7.261656, 2.404228, 14.941692], [2.287667, 2.34322, 14.941692], [2.275986, 4.945088, 14.718425], [9.851844, 5.017777, 14.941692], [7.407034, -0.10159, 14.941692], [8.618643, 3.662441, 16.676035], [3.520868, 3.698556, 16.676035], [6.051698, 1.131611, 16.676035], [1.011396, 1.151319, 16.74681], [8.616992, 1.171027, 16.676035], [9.851674, 4.936952, 0.010568], [7.326209, -0.10142, 0.010568], [7.342481, 2.404058, 0.010568], [2.287836, 2.424045, 0.010568], [2.275986, 4.945088, 0.010568], [1.011396, 1.151319, 1.744479], [8.616992, 1.171027, 1.815255], [8.618643, 3.662441, 1.815255], [3.520868, 3.698556, 1.815255], [6.051698, 1.131611, 1.815255], [2.287667, 2.34322, 3.549598], [2.275986, 4.945088, 3.772865], [4.793484, 2.488598, 3.549598], [7.407034, -0.10159, 3.549598], [7.261656, 2.404228, 3.549598], [8.144241, 2.110032, 12.784675], [2.581862, 3.225805, 12.784675], [9.557649, 4.135192, 12.784675], [6.524449, 0.192605, 12.784675], [1.011396, 1.151319, 13.007942], [2.275986, 4.945088, 10.979556], [4.32593, 3.430202, 11.050332], [6.320052, 1.936674, 11.050332], [8.348638, 0.365964, 11.050332], [7.81358, 3.930795, 11.050332], [6.58921, 0.144246, 9.245645], [1.011396, 1.151319, 9.245645], [8.07948, 2.158392, 9.245645], [2.533503, 3.161043, 9.245645], [9.606008, 4.199954, 9.245645], [8.348638, 0.365964, 7.440958], [2.755221, 1.401616, 7.440958], [2.275986, 4.945088, 7.511733], [4.32593, 3.430202, 7.440958], [6.320052, 1.936674, 7.440958], [2.581862, 3.225805, 5.706615], [9.557649, 4.135192, 5.706615], [6.524449, 0.192605, 5.706615], [1.011396, 1.151319, 5.483348], [8.144241, 2.110032, 5.706615], [2.203297, -0.124952, 14.941692], [7.346026, 4.872399, 14.941692], [4.805165, -0.113271, 14.718425], [4.793484, 2.488598, 14.941692], [4.877854, 4.956769, 14.941692], [3.560283, 1.133261, 16.676035], [6.050047, -1.359803, 16.676035], [3.522518, 6.18997, 16.676035], [6.069755, 3.680498, 16.74681], [6.087813, 6.229386, 16.676035], [4.793315, 2.407773, 0.010568], [4.797029, 4.956939, 0.010568], [2.284122, -0.125122, 0.010568], [7.346196, 4.953224, 0.010568], [4.805165, -0.113271, 0.010568], [6.069755, 3.680498, 1.744479], [6.087813, 6.229386, 1.815255], [3.560283, 1.133261, 1.815255], [6.050047, -1.359803, 1.815255], [3.522518, 6.18997, 1.815255], [7.346026, 4.872399, 3.549598], [4.805165, -0.113271, 3.772865], [9.851844, 5.017777, 3.549598], [4.877854, 4.956769, 3.549598], [2.203297, -0.124952, 3.549598], [3.085882, -0.419147, 12.784675], [7.640221, 5.754985, 12.784675], [4.499289, 1.606012, 12.784675], [3.995269, 5.250964, 12.784675], [6.069755, 3.680498, 13.007942], [4.805165, -0.113271, 10.979556], [6.85511, -1.628158, 11.050332], [3.790872, 6.995033, 11.050332], [5.819459, 5.424323, 11.050332], [2.755221, 1.401616, 11.050332], [4.060031, 5.202605, 9.245645], [6.069755, 3.680498, 9.245645], [3.02112, -0.370788, 9.245645], [7.591862, 5.690223, 9.245645], [4.547648, 1.670774, 9.245645], [5.819459, 5.424323, 7.440958], [7.81358, 3.930795, 7.440958], [4.805165, -0.113271, 7.511733], [6.85511, -1.628158, 7.440958], [3.790872, 6.995033, 7.440958], [7.640221, 5.754985, 5.706615], [4.499289, 1.606012, 5.706615], [3.995269, 5.250964, 5.706615], [6.069755, 3.680498, 5.483348], [3.085882, -0.419147, 5.706615]]}}, {"cell": "Σ5(100) twist boundary with one Ge", "site": "in place of one Cu, 0.1 Å from site 1, with like sites only 2.35 Å apart, 10 neighbours at 2.36–2.66 Å and the next at 3.31", "energy_from_the_grain_eV": -0.314, "k_mesh": [4, 4, 2], "energy_eV": -660788.4295673374, "stress_GPa": [[1.4851, 0.0209, -0.1095], [0.0209, 1.5068, -0.0604], [-0.1095, -0.0604, -0.1383]], "total_site_moment_bohr_magnetons": 0.0, "start_made_by": "relaxation in the learned potential PET-OMat", "start_angstrom": {"symbols": ["Cu", "Cu", "Cu", "Cu", "Cu", "Cu", "Cu", "Cu", "Cu", "Cu", "Cu", "Cu", "Cu", "Cu", "Cu", "Cu", "Cu", "Cu", "Cu", "Cu", "Cu", "Cu", "Cu", "Cu", "Cu", "Cu", "Cu", "Cu", "Cu", "Cu", "Cu", "Cu", "Cu", "Cu", "Cu", "Cu", "Cu", "Cu", "Cu", "Cu", "Cu", "Cu", "Cu", "Cu", "Cu", "Cu", "Cu", "Cu", "Cu", "Cu", "Cu", "Cu", "Cu", "Ge", "Cu", "Cu", "Cu", "Cu", "Cu", "Cu", "Cu", "Cu", "Cu", "Cu", "Cu", "Cu", "Cu", "Cu", "Cu", "Cu", "Cu", "Cu", "Cu", "Cu", "Cu", "Cu", "Cu", "Cu", "Cu", "Cu", "Cu", "Cu", "Cu", "Cu", "Cu", "Cu", "Cu", "Cu", "Cu", "Cu", "Cu", "Cu", "Cu", "Cu", "Cu", "Cu", "Cu", "Cu", "Cu", "Cu"], "cell": [[7.587539, -2.52918, 0.0], [2.52918, 7.587539, 0.0], [0.0, 0.0, 18.470154]], "positions": [[7.351047, 2.413414, 14.975132], [2.337928, 2.346764, 14.926543], [2.290134, 4.964044, 14.718852], [9.923693, 5.011163, 14.956839], [7.465783, -0.103022, 14.924468], [8.68644, 3.669204, 16.705074], [3.573542, 3.717875, 16.673276], [6.118045, 1.118459, 16.698395], [1.06195, 1.162276, 16.760806], [8.675381, 1.166408, 16.690012], [9.910779, 4.943579, 0.028814], [7.378614, -0.101183, 0.027943], [7.399536, 2.405733, 0.026261], [2.342717, 2.433858, 0.026538], [2.337973, 4.944951, 0.024728], [1.063668, 1.162583, 1.759729], [8.671029, 1.170317, 1.829579], [8.675302, 3.665293, 1.820674], [3.574221, 3.704898, 1.837378], [6.107355, 1.129924, 1.827037], [2.352366, 2.339094, 3.569425], [2.299196, 4.941919, 3.779651], [4.857733, 2.483917, 3.548493], [7.457155, -0.091297, 3.576079], [7.312064, 2.414642, 3.543211], [8.089623, 2.113926, 12.768219], [2.485911, 3.237287, 12.748012], [9.481089, 4.150507, 12.805223], [6.488977, 0.171424, 12.778857], [0.989992, 1.141933, 13.000871], [2.219214, 4.96129, 10.971226], [4.265889, 3.430603, 11.049162], [6.259892, 1.935032, 11.051409], [8.287664, 0.366956, 11.031224], [7.759617, 3.93517, 11.039662], [6.531214, 0.145857, 9.244243], [0.957034, 1.152335, 9.241621], [8.023088, 2.162519, 9.242596], [2.479877, 3.166756, 9.24411], [9.551092, 4.207412, 9.240437], [8.293088, 0.367794, 7.448698], [2.705779, 1.405193, 7.448021], [2.225967, 4.956108, 7.512623], [4.275132, 3.433017, 7.438296], [6.263646, 1.938165, 7.438399], [2.517204, 3.236445, 5.727072], [9.491917, 4.143072, 5.691875], [6.478557, 0.194999, 5.703294], [0.990479, 1.149225, 5.491919], [8.09662, 2.11081, 5.721641], [2.245856, -0.109911, 14.963456], [7.442021, 4.873864, 14.934016], [4.83246, -0.160123, 14.721742], [4.867975, 2.486872, 14.94026], [4.948907, 5.01106, 14.910184], [3.602777, 1.134425, 16.709021], [6.109915, -1.361693, 16.685345], [3.584591, 6.195204, 16.69276], [6.139501, 3.703706, 16.761881], [6.147754, 6.233596, 16.69154], [4.850292, 2.416744, 0.03784], [4.854104, 4.961243, 0.024571], [2.337302, -0.118729, 0.027733], [7.404583, 4.957178, 0.02717], [4.861272, -0.112666, 0.027508], [6.124106, 3.692208, 1.758074], [6.141744, 6.229165, 1.829812], [3.612731, 1.137401, 1.821865], [6.102778, -1.35711, 1.835471], [3.578518, 6.190294, 1.825802], [7.410289, 4.867388, 3.568723], [4.82764, -0.115882, 3.777807], [9.914725, 5.013186, 3.550299], [4.927999, 4.967527, 3.57562], [2.252553, -0.115024, 3.545002], [3.025571, -0.435771, 12.779087], [7.564985, 5.761194, 12.762637], [4.418552, 1.604941, 12.807393], [3.930138, 5.256811, 12.779347], [6.052768, 3.689578, 12.985212], [4.748582, -0.100992, 10.983247], [6.801296, -1.630242, 11.046913], [3.729398, 6.997792, 11.047463], [5.757942, 5.422995, 11.037178], [2.702079, 1.398264, 11.043114], [4.004292, 5.206314, 9.24291], [6.013612, 3.68033, 9.244133], [2.96626, -0.369307, 9.244457], [7.538161, 5.698903, 9.245445], [4.493525, 1.675955, 9.24505], [5.765399, 5.425557, 7.44896], [7.762857, 3.934831, 7.447647], [4.754316, -0.101754, 7.513012], [6.804238, -1.624795, 7.435571], [3.7353, 6.997631, 7.436503], [7.575426, 5.765142, 5.725917], [4.433506, 1.61571, 5.691294], [3.951341, 5.252562, 5.704222], [6.048009, 3.67719, 5.492202], [3.03973, -0.417901, 5.721878]]}, "relaxed_by_dft_angstrom": {"symbols": ["Cu", "Cu", "Cu", "Cu", "Cu", "Cu", "Cu", "Cu", "Cu", "Cu", "Cu", "Cu", "Cu", "Cu", "Cu", "Cu", "Cu", "Cu", "Cu", "Cu", "Cu", "Cu", "Cu", "Cu", "Cu", "Cu", "Cu", "Cu", "Cu", "Cu", "Cu", "Cu", "Cu", "Cu", "Cu", "Cu", "Cu", "Cu", "Cu", "Cu", "Cu", "Cu", "Cu", "Cu", "Cu", "Cu", "Cu", "Cu", "Cu", "Cu", "Cu", "Cu", "Cu", "Ge", "Cu", "Cu", "Cu", "Cu", "Cu", "Cu", "Cu", "Cu", "Cu", "Cu", "Cu", "Cu", "Cu", "Cu", "Cu", "Cu", "Cu", "Cu", "Cu", "Cu", "Cu", "Cu", "Cu", "Cu", "Cu", "Cu", "Cu", "Cu", "Cu", "Cu", "Cu", "Cu", "Cu", "Cu", "Cu", "Cu", "Cu", "Cu", "Cu", "Cu", "Cu", "Cu", "Cu", "Cu", "Cu", "Cu"], "cell": [[7.587539, -2.52918, 0.0], [2.52918, 7.587539, 0.0], [0.0, 0.0, 18.470154]], "positions": [[7.346483, 2.417258, 14.969992], [2.332383, 2.350963, 14.931677], [2.287403, 4.963984, 14.720766], [9.922531, 5.014745, 14.955335], [7.462668, -0.098578, 14.926248], [8.684649, 3.669823, 16.704549], [3.571139, 3.720964, 16.672704], [6.115889, 1.12245, 16.697576], [1.059422, 1.163579, 16.766107], [8.671388, 1.168641, 16.689596], [9.907394, 4.942944, 0.030754], [7.374448, -0.100165, 0.030224], [7.399442, 2.402933, 0.024788], [2.341918, 2.439619, 0.02594], [2.338664, 4.947609, 0.027022], [1.060752, 1.165405, 1.759543], [8.668884, 1.169426, 1.831173], [8.674352, 3.662315, 1.823379], [3.576355, 3.708187, 1.836324], [6.103524, 1.131486, 1.826585], [2.34901, 2.343302, 3.568099], [2.300973, 4.942281, 3.77822], [4.854421, 2.485098, 3.548813], [7.451561, -0.09097, 3.575476], [7.30953, 2.414168, 3.543289], [8.096729, 2.105909, 12.766941], [2.492714, 3.234663, 12.748013], [9.48393, 4.144109, 12.805388], [6.490996, 0.169328, 12.775859], [0.988576, 1.144754, 12.999072], [2.222997, 4.958218, 10.964432], [4.267684, 3.429407, 11.044856], [6.263977, 1.932426, 11.04895], [8.29167, 0.365436, 11.027503], [7.761763, 3.93186, 11.041022], [6.534368, 0.146029, 9.242482], [0.957769, 1.149826, 9.240862], [8.022908, 2.162025, 9.24081], [2.482662, 3.161825, 9.242647], [9.551504, 4.208695, 9.239812], [8.296056, 0.368781, 7.449049], [2.707389, 1.401355, 7.448014], [2.226245, 4.954226, 7.515413], [4.275458, 3.432639, 7.439447], [6.263734, 1.937284, 7.437813], [2.519871, 3.234042, 5.728213], [9.495519, 4.141735, 5.694533], [6.480486, 0.193963, 5.706042], [0.990283, 1.150529, 5.492921], [8.097648, 2.111526, 5.720239], [2.247496, -0.106502, 14.963692], [7.436667, 4.878305, 14.935997], [4.831549, -0.156194, 14.726955], [4.860463, 2.4912, 14.944611], [4.947294, 5.012249, 14.911666], [3.599856, 1.136506, 16.712274], [6.108374, -1.358588, 16.685164], [3.583743, 6.198205, 16.692347], [6.137181, 3.703831, 16.764494], [6.146843, 6.236081, 16.690906], [4.847313, 2.417861, 0.036861], [4.853975, 4.96491, 0.023074], [2.335798, -0.117339, 0.029892], [7.406015, 4.956749, 0.026589], [4.858595, -0.111909, 0.028134], [6.124397, 3.691783, 1.755224], [6.141478, 6.228172, 1.831171], [3.608115, 1.139595, 1.820483], [6.101339, -1.359384, 1.836537], [3.579203, 6.195696, 1.826412], [7.40763, 4.86653, 3.569462], [4.827648, -0.115182, 3.774915], [9.913231, 5.012972, 3.552384], [4.926206, 4.969385, 3.574169], [2.252765, -0.111456, 3.545609], [3.027128, -0.437846, 12.78108], [7.566267, 5.760266, 12.765448], [4.42854, 1.603125, 12.80417], [3.935036, 5.250212, 12.775059], [6.055405, 3.685633, 12.985109], [4.749852, -0.103554, 10.9799], [6.800469, -1.630572, 11.047195], [3.728739, 6.995811, 11.047633], [5.759856, 5.421858, 11.03699], [2.704202, 1.395484, 11.04486], [4.00723, 5.206034, 9.239656], [6.014868, 3.679612, 9.243682], [2.964505, -0.37203, 9.245151], [7.540668, 5.696397, 9.245466], [4.494474, 1.67464, 9.244358], [5.768716, 5.425833, 7.449142], [7.763854, 3.934702, 7.447348], [4.754461, -0.1039, 7.515592], [6.805228, -1.623453, 7.435637], [3.735552, 6.995448, 7.435276], [7.579059, 5.764381, 5.724835], [4.435936, 1.614303, 5.691593], [3.953884, 5.249306, 5.705917], [6.045655, 3.676385, 5.492975], [3.041006, -0.420095, 5.72034]]}}, {"cell": "Σ5(100) twist boundary with one Ge", "site": "in place of one Cu, 0.0 Å from site 2, 12 neighbours at 2.63–2.65 Å and the next at 3.54", "energy_from_the_grain_eV": -0.227, "k_mesh": [4, 4, 2], "energy_eV": -660788.3424274905, "stress_GPa": [[1.5185, 0.0, 0.0], [0.0, 1.5185, -0.0], [0.0, -0.0, -0.1788]], "total_site_moment_bohr_magnetons": 0.0, "start_made_by": "relaxation in the learned potential PET-OMat", "start_angstrom": {"symbols": ["Cu", "Cu", "Cu", "Cu", "Cu", "Cu", "Cu", "Cu", "Cu", "Cu", "Cu", "Cu", "Cu", "Cu", "Cu", "Cu", "Cu", "Cu", "Cu", "Cu", "Cu", "Ge", "Cu", "Cu", "Cu", "Cu", "Cu", "Cu", "Cu", "Cu", "Cu", "Cu", "Cu", "Cu", "Cu", "Cu", "Cu", "Cu", "Cu", "Cu", "Cu", "Cu", "Cu", "Cu", "Cu", "Cu", "Cu", "Cu", "Cu", "Cu", "Cu", "Cu", "Cu", "Cu", "Cu", "Cu", "Cu", "Cu", "Cu", "Cu", "Cu", "Cu", "Cu", "Cu", "Cu", "Cu", "Cu", "Cu", "Cu", "Cu", "Cu", "Cu", "Cu", "Cu", "Cu", "Cu", "Cu", "Cu", "Cu", "Cu", "Cu", "Cu", "Cu", "Cu", "Cu", "Cu", "Cu", "Cu", "Cu", "Cu", "Cu", "Cu", "Cu", "Cu", "Cu", "Cu", "Cu", "Cu", "Cu", "Cu"], "cell": [[7.587539, -2.52918, 0.0], [2.52918, 7.587539, 0.0], [0.0, 0.0, 18.470154]], "positions": [[7.261315, 2.407347, 14.942109], [2.288733, 2.34563, 14.942109], [2.276703, 4.948557, 14.720767], [9.852211, 5.022304, 14.942109], [7.408894, -0.098453, 14.941765], [8.619175, 3.666631, 16.671172], [3.52177, 3.701303, 16.671172], [6.051532, 1.135369, 16.672318], [1.012113, 1.154788, 16.743826], [8.616988, 1.17431, 16.671172], [9.854134, 4.942598, 0.001929], [7.326542, -0.09639, 0.00382], [7.341021, 2.409269, 0.001929], [2.286811, 2.425337, 0.001929], [2.276703, 4.948557, -0.004299], [1.012113, 1.154788, 1.740427], [8.604885, 1.165877, 1.798811], [8.610742, 3.678734, 1.798811], [3.530203, 3.6892, 1.798811], [6.050351, 1.133996, 1.805525], [2.288259, 2.330252, 3.55832], [2.276703, 4.948557, 3.790417], [4.805469, 2.473923, 3.547189], [7.389608, -0.109389, 3.547189], [7.245937, 2.407821, 3.55832], [8.146063, 2.113806, 12.789353], [2.582274, 3.230378, 12.789353], [9.558671, 4.137556, 12.789353], [6.524397, 0.19838, 12.79052], [1.012113, 1.154788, 13.012498], [2.276703, 4.948557, 10.986407], [4.326826, 3.43295, 11.059513], [6.320048, 1.940799, 11.060496], [8.348635, 0.369254, 11.059513], [7.814119, 3.934984, 11.059513], [6.587623, 0.146537, 9.259127], [1.012113, 1.154788, 9.259533], [8.077342, 2.161144, 9.260798], [2.534936, 3.161657, 9.260798], [9.606008, 4.206277, 9.260798], [8.345085, 0.366976, 7.462475], [2.757732, 1.402614, 7.455927], [2.276703, 4.948557, 7.539975], [4.329104, 3.4294, 7.462475], [6.318298, 1.938348, 7.455927], [2.573536, 3.211854, 5.740165], [9.567409, 4.15608, 5.740165], [6.525306, 0.19962, 5.714257], [1.012113, 1.154788, 5.494304], [8.127539, 2.122544, 5.740165], [2.20287, -0.121152, 14.941765], [7.346412, 4.874725, 14.941765], [4.805882, -0.109802, 14.720327], [4.794533, 2.49321, 14.941765], [4.87963, 4.960588, 14.942109], [3.560711, 1.135847, 16.672318], [6.051054, -1.355452, 16.672318], [3.523957, 6.193624, 16.671172], [6.070472, 3.683967, 16.743826], [6.089413, 6.232565, 16.672318], [4.79247, 2.410858, 0.00382], [4.799923, 4.958665, 0.001929], [2.285222, -0.123214, 0.00382], [7.348474, 4.957077, 0.00382], [4.805882, -0.109802, 0.001366], [6.070472, 3.683967, 1.740427], [6.090594, 6.233938, 1.805525], [3.562084, 1.134666, 1.805525], [6.049681, -1.354271, 1.805525], [3.53606, 6.202057, 1.798811], [7.335476, 4.894011, 3.547189], [4.805882, -0.109802, 3.776309], [9.852686, 5.037682, 3.55832], [4.895008, 4.960113, 3.55832], [2.222157, -0.110216, 3.547189], [3.087368, -0.417984, 12.79052], [7.643244, 5.759222, 12.79052], [4.4977, 1.608712, 12.79052], [3.994882, 5.254128, 12.789353], [6.070472, 3.683967, 13.012498], [4.805882, -0.109802, 10.99081], [6.856483, -1.623968, 11.060496], [3.79231, 6.99868, 11.059513], [5.820897, 5.427136, 11.060496], [2.755281, 1.404363, 11.060496], [4.063603, 5.206791, 9.260798], [6.070472, 3.683967, 9.259533], [3.024142, -0.366142, 9.259127], [7.591402, 5.695996, 9.259127], [4.549543, 1.671938, 9.259127], [5.822646, 5.429586, 7.455927], [7.811841, 3.938534, 7.462475], [4.805882, -0.109802, 7.522325], [6.854033, -1.622218, 7.455927], [3.79586, 7.000958, 7.462475], [7.644485, 5.758313, 5.714257], [4.49646, 1.609621, 5.714257], [4.013406, 5.24539, 5.740165], [6.070472, 3.683967, 5.494304], [3.086459, -0.419225, 5.714257]]}, "relaxed_by_dft_angstrom": {"symbols": ["Cu", "Cu", "Cu", "Cu", "Cu", "Cu", "Cu", "Cu", "Cu", "Cu", "Cu", "Cu", "Cu", "Cu", "Cu", "Cu", "Cu", "Cu", "Cu", "Cu", "Cu", "Ge", "Cu", "Cu", "Cu", "Cu", "Cu", "Cu", "Cu", "Cu", "Cu", "Cu", "Cu", "Cu", "Cu", "Cu", "Cu", "Cu", "Cu", "Cu", "Cu", "Cu", "Cu", "Cu", "Cu", "Cu", "Cu", "Cu", "Cu", "Cu", "Cu", "Cu", "Cu", "Cu", "Cu", "Cu", "Cu", "Cu", "Cu", "Cu", "Cu", "Cu", "Cu", "Cu", "Cu", "Cu", "Cu", "Cu", "Cu", "Cu", "Cu", "Cu", "Cu", "Cu", "Cu", "Cu", "Cu", "Cu", "Cu", "Cu", "Cu", "Cu", "Cu", "Cu", "Cu", "Cu", "Cu", "Cu", "Cu", "Cu", "Cu", "Cu", "Cu", "Cu", "Cu", "Cu", "Cu", "Cu", "Cu", "Cu"], "cell": [[7.587539, -2.52918, 0.0], [2.52918, 7.587539, 0.0], [0.0, 0.0, 18.470154]], "positions": [[7.262041, 2.407802, 14.941381], [2.288278, 2.346356, 14.941381], [2.276703, 4.948557, 14.723648], [9.852666, 5.021578, 14.941381], [7.408338, -0.097938, 14.943041], [8.618438, 3.667153, 16.671479], [3.522507, 3.700781, 16.671479], [6.049349, 1.139631, 16.671873], [1.012113, 1.154788, 16.745857], [8.616466, 1.173573, 16.671479], [9.854487, 4.941807, 0.004051], [7.323498, -0.092596, 0.003005], [7.341812, 2.409622, 0.004051], [2.286458, 2.426127, 0.004051], [2.276703, 4.948557, -0.004252], [1.012113, 1.154788, 1.737334], [8.602699, 1.165485, 1.799623], [8.61035, 3.68092, 1.799623], [3.530595, 3.687014, 1.799623], [6.048503, 1.136435, 1.808074], [2.285673, 2.330114, 3.558168], [2.276703, 4.948557, 3.761301], [4.805081, 2.476231, 3.550682], [7.391916, -0.109001, 3.550682], [7.245799, 2.410407, 3.558168], [8.146729, 2.115139, 12.788693], [2.580941, 3.231044, 12.788693], [9.560004, 4.13689, 12.788693], [6.525426, 0.198793, 12.791316], [1.012113, 1.154788, 13.010781], [2.276703, 4.948557, 10.980952], [4.326497, 3.434605, 11.059899], [6.318798, 1.939093, 11.059963], [8.35029, 0.369583, 11.059899], [7.814448, 3.933329, 11.059899], [6.590939, 0.145122, 9.259212], [1.012113, 1.154788, 9.259579], [8.075575, 2.159004, 9.260743], [2.537076, 3.15989, 9.260743], [9.603869, 4.208044, 9.260743], [8.348382, 0.366552, 7.461031], [2.759941, 1.404451, 7.455912], [2.276703, 4.948557, 7.542712], [4.329528, 3.432697, 7.461031], [6.320136, 1.936139, 7.455912], [2.578197, 3.21827, 5.735635], [9.562747, 4.149664, 5.735635], [6.525066, 0.194935, 5.717022], [1.012113, 1.154788, 5.49815], [8.133955, 2.117883, 5.735635], [2.203426, -0.121667, 14.943041], [7.346927, 4.875281, 14.943041], [4.805882, -0.109802, 14.7231], [4.794018, 2.492654, 14.943041], [4.878904, 4.960133, 14.941381], [3.556449, 1.133664, 16.671873], [6.055316, -1.353269, 16.671873], [3.524479, 6.194361, 16.671479], [6.070472, 3.683967, 16.745857], [6.091596, 6.228303, 16.671873], [4.788676, 2.407814, 0.003005], [4.799133, 4.958312, 0.004051], [2.288266, -0.127009, 0.003005], [7.352269, 4.960121, 0.003005], [4.805882, -0.109802, 0.000564], [6.070472, 3.683967, 1.737334], [6.092442, 6.231499, 1.808074], [3.559645, 1.132818, 1.808074], [6.05212, -1.352423, 1.808074], [3.538246, 6.202449, 1.799623], [7.335863, 4.891703, 3.550682], [4.805882, -0.109802, 3.775613], [9.855271, 5.03782, 3.558168], [4.895146, 4.957528, 3.558168], [2.219849, -0.110603, 3.550682], [3.086338, -0.418398, 12.791316], [7.643658, 5.758193, 12.791316], [4.497287, 1.609742, 12.791316], [3.994216, 5.252795, 12.788693], [6.070472, 3.683967, 13.010781], [4.805882, -0.109802, 10.988632], [6.854778, -1.622718, 11.059963], [3.790655, 6.998351, 11.059899], [5.822147, 5.428841, 11.059963], [2.756987, 1.403113, 11.059963], [4.06537, 5.20893, 9.260743], [6.070472, 3.683967, 9.259579], [3.020826, -0.364727, 9.259212], [7.589987, 5.69268, 9.259212], [4.550958, 1.675254, 9.259212], [5.820809, 5.431795, 7.455912], [7.811416, 3.935237, 7.461031], [4.805882, -0.109802, 7.529045], [6.851824, -1.624056, 7.455912], [3.792563, 7.001383, 7.461031], [7.6398, 5.758553, 5.717022], [4.501145, 1.609381, 5.717022], [4.00699, 5.250052, 5.735635], [6.070472, 3.683967, 5.49815], [3.086699, -0.41454, 5.717022]]}}, {"cell": "Σ5(100) twist boundary with one Ge", "site": "in place of one Cu, 0.0 Å from site 3, with like sites only 2.49 Å apart, 12 neighbours at 2.48–2.66 Å and the next at 3.53", "energy_from_the_grain_eV": -0.103, "k_mesh": [4, 4, 2], "energy_eV": -660788.2160396298, "stress_GPa": [[1.5605, 0.0001, 0.0233], [0.0001, 1.5756, 0.0012], [0.0233, 0.0012, -0.2577]], "total_site_moment_bohr_magnetons": 0.0, "start_made_by": "relaxation in the learned potential PET-OMat", "start_angstrom": {"symbols": ["Cu", "Cu", "Cu", "Cu", "Cu", "Cu", "Cu", "Cu", "Cu", "Cu", "Cu", "Cu", "Cu", "Cu", "Cu", "Cu", "Cu", "Cu", "Cu", "Cu", "Cu", "Cu", "Cu", "Cu", "Cu", "Cu", "Cu", "Cu", "Cu", "Cu", "Cu", "Cu", "Cu", "Cu", "Cu", "Cu", "Cu", "Cu", "Cu", "Cu", "Cu", "Cu", "Cu", "Cu", "Cu", "Cu", "Cu", "Cu", "Cu", "Cu", "Cu", "Cu", "Cu", "Cu", "Cu", "Ge", "Cu", "Cu", "Cu", "Cu", "Cu", "Cu", "Cu", "Cu", "Cu", "Cu", "Cu", "Cu", "Cu", "Cu", "Cu", "Cu", "Cu", "Cu", "Cu", "Cu", "Cu", "Cu", "Cu", "Cu", "Cu", "Cu", "Cu", "Cu", "Cu", "Cu", "Cu", "Cu", "Cu", "Cu", "Cu", "Cu", "Cu", "Cu", "Cu", "Cu", "Cu", "Cu", "Cu", "Cu"], "cell": [[7.587539, -2.52918, 0.0], [2.52918, 7.587539, 0.0], [0.0, 0.0, 18.470154]], "positions": [[7.270539, 2.411309, 14.937672], [2.277203, 2.355757, 14.929624], [2.275772, 4.952459, 14.714847], [9.822353, 5.028638, 14.930151], [7.407164, -0.093439, 14.937124], [8.609839, 3.671502, 16.684048], [3.519388, 3.722533, 16.680169], [6.072787, 1.135324, 16.680798], [0.984026, 1.156477, 16.750051], [8.606646, 1.190357, 16.683853], [9.842323, 4.941766, 0.028621], [7.323503, -0.09633, 0.027106], [7.341048, 2.411539, 0.028637], [2.277142, 2.437243, 0.034094], [2.269265, 4.952924, 0.026482], [1.004288, 1.157751, 1.762469], [8.615784, 1.178479, 1.832486], [8.613928, 3.668884, 1.832379], [3.518107, 3.704601, 1.830579], [6.051374, 1.136144, 1.832605], [2.282229, 2.350055, 3.563229], [2.275176, 4.951792, 3.785515], [4.791262, 2.496551, 3.565364], [7.404686, -0.094455, 3.562188], [7.259397, 2.410741, 3.563557], [8.150684, 2.112436, 12.780175], [2.588936, 3.231272, 12.777716], [9.569735, 4.134232, 12.776109], [6.53056, 0.194203, 12.776359], [1.01233, 1.158568, 12.999336], [2.284234, 4.947436, 10.975561], [4.332631, 3.434091, 11.046903], [6.328149, 1.939207, 11.045898], [8.354537, 0.369319, 11.047823], [7.821636, 3.931919, 11.048579], [6.595833, 0.146806, 9.246644], [1.017593, 1.15362, 9.247152], [8.086678, 2.160514, 9.246529], [2.539771, 3.163121, 9.247193], [9.612214, 4.201916, 9.246456], [8.355291, 0.367793, 7.446264], [2.76149, 1.403797, 7.446459], [2.282307, 4.946968, 7.517308], [4.332247, 3.432894, 7.446821], [6.325653, 1.93904, 7.446027], [2.589141, 3.228869, 5.715523], [9.563701, 4.136045, 5.716347], [6.528086, 0.194063, 5.717516], [1.014446, 1.15571, 5.49352], [8.1494, 2.109948, 5.714424], [2.157349, -0.14482, 14.911124], [7.333615, 4.871779, 14.936899], [4.824073, -0.134775, 14.689312], [4.811626, 2.509704, 14.921082], [4.872052, 4.958649, 14.939864], [3.562343, 1.125181, 16.649048], [6.052132, -1.369693, 16.686264], [3.495796, 6.188358, 16.680368], [6.080468, 3.69405, 16.755673], [6.075678, 6.215377, 16.679438], [4.799471, 2.420043, 0.035016], [4.790164, 4.960911, 0.023565], [2.263549, -0.128238, 0.035723], [7.340634, 4.957798, 0.029403], [4.806667, -0.115896, 0.032134], [6.065976, 3.685281, 1.761035], [6.079376, 6.233651, 1.830901], [3.558412, 1.135832, 1.848429], [6.041435, -1.353022, 1.831795], [3.514848, 6.196679, 1.832854], [7.338602, 4.878473, 3.56131], [4.804036, -0.109295, 3.787955], [9.842325, 5.027467, 3.564323], [4.872871, 4.96115, 3.560166], [2.194524, -0.12185, 3.567089], [3.095182, -0.417404, 12.7749], [7.651817, 5.751819, 12.780016], [4.50613, 1.608138, 12.771572], [4.004999, 5.253998, 12.780595], [6.075323, 3.68128, 12.999973], [4.811943, -0.113084, 10.97578], [6.862313, -1.626849, 11.045228], [3.798695, 6.997235, 11.047615], [5.828403, 5.424661, 11.046734], [2.760287, 1.404679, 11.047239], [4.067666, 5.205557, 9.246422], [6.076996, 3.682222, 9.246644], [3.027206, -0.368493, 9.247796], [7.5988, 5.691432, 9.246499], [4.553987, 1.673491, 9.248523], [5.826242, 5.426498, 7.446351], [7.819136, 3.931907, 7.445269], [4.810282, -0.111075, 7.518177], [6.860997, -1.626099, 7.446259], [3.797028, 6.99815, 7.446013], [7.646903, 5.756687, 5.715073], [4.505127, 1.608099, 5.716592], [4.000618, 5.25393, 5.716663], [6.073472, 3.684726, 5.493797], [3.09175, -0.417147, 5.71515]]}, "relaxed_by_dft_angstrom": {"symbols": ["Cu", "Cu", "Cu", "Cu", "Cu", "Cu", "Cu", "Cu", "Cu", "Cu", "Cu", "Cu", "Cu", "Cu", "Cu", "Cu", "Cu", "Cu", "Cu", "Cu", "Cu", "Cu", "Cu", "Cu", "Cu", "Cu", "Cu", "Cu", "Cu", "Cu", "Cu", "Cu", "Cu", "Cu", "Cu", "Cu", "Cu", "Cu", "Cu", "Cu", "Cu", "Cu", "Cu", "Cu", "Cu", "Cu", "Cu", "Cu", "Cu", "Cu", "Cu", "Cu", "Cu", "Cu", "Cu", "Ge", "Cu", "Cu", "Cu", "Cu", "Cu", "Cu", "Cu", "Cu", "Cu", "Cu", "Cu", "Cu", "Cu", "Cu", "Cu", "Cu", "Cu", "Cu", "Cu", "Cu", "Cu", "Cu", "Cu", "Cu", "Cu", "Cu", "Cu", "Cu", "Cu", "Cu", "Cu", "Cu", "Cu", "Cu", "Cu", "Cu", "Cu", "Cu", "Cu", "Cu", "Cu", "Cu", "Cu", "Cu"], "cell": [[7.587539, -2.52918, 0.0], [2.52918, 7.587539, 0.0], [0.0, 0.0, 18.470154]], "positions": [[7.267227, 2.405817, 14.93297], [2.26978, 2.360026, 14.932482], [2.276765, 4.953383, 14.714167], [9.827147, 5.025219, 14.930124], [7.399611, -0.100045, 14.940443], [8.609389, 3.668112, 16.681725], [3.521459, 3.727966, 16.679741], [6.068855, 1.134546, 16.68077], [0.982067, 1.157441, 16.757079], [8.605119, 1.186258, 16.682671], [9.838628, 4.940651, 0.029912], [7.321099, -0.094083, 0.026884], [7.342977, 2.407602, 0.028946], [2.278213, 2.442613, 0.034691], [2.269735, 4.95472, 0.028145], [1.002266, 1.15948, 1.759386], [8.617835, 1.177464, 1.836265], [8.610364, 3.667615, 1.836388], [3.523016, 3.705663, 1.829478], [6.050352, 1.135132, 1.833877], [2.281324, 2.352978, 3.561676], [2.278582, 4.953461, 3.784772], [4.790368, 2.494471, 3.566227], [7.40302, -0.097441, 3.562993], [7.260666, 2.404799, 3.567688], [8.153362, 2.116374, 12.776747], [2.591368, 3.230539, 12.779709], [9.571812, 4.135987, 12.774275], [6.530119, 0.199168, 12.779259], [1.011017, 1.159133, 13.000421], [2.28557, 4.947202, 10.97003], [4.331721, 3.435213, 11.042349], [6.327971, 1.937498, 11.039798], [8.355964, 0.371277, 11.048039], [7.822881, 3.931758, 11.04559], [6.597782, 0.147376, 9.245017], [1.017912, 1.154782, 9.247355], [8.086056, 2.159004, 9.245113], [2.540656, 3.161091, 9.246427], [9.611726, 4.203954, 9.24545], [8.35718, 0.368333, 7.44505], [2.761251, 1.402066, 7.444303], [2.283535, 4.946638, 7.520914], [4.331371, 3.432295, 7.44836], [6.325527, 1.937838, 7.446891], [2.590798, 3.228168, 5.7139], [9.567133, 4.137308, 5.719346], [6.529517, 0.195531, 5.716584], [1.015439, 1.156215, 5.492539], [8.152057, 2.113421, 5.71764], [2.165673, -0.137152, 14.915195], [7.334237, 4.869257, 14.935627], [4.822909, -0.136392, 14.690685], [4.80535, 2.509169, 14.919246], [4.87328, 4.962398, 14.937032], [3.559171, 1.134648, 16.660236], [6.051213, -1.369872, 16.684844], [3.49963, 6.19217, 16.679069], [6.07813, 3.69277, 16.756554], [6.075525, 6.216383, 16.680714], [4.80007, 2.418439, 0.035155], [4.789437, 4.962447, 0.023521], [2.264327, -0.128127, 0.035603], [7.341041, 4.955596, 0.029227], [4.805628, -0.118313, 0.034321], [6.067114, 3.680613, 1.762764], [6.076702, 6.229578, 1.830342], [3.55567, 1.135455, 1.846888], [6.038825, -1.354552, 1.83548], [3.513623, 6.200998, 1.835229], [7.334409, 4.875568, 3.564939], [4.803257, -0.112285, 3.78599], [9.839403, 5.027397, 3.566905], [4.871273, 4.961261, 3.56385], [2.194114, -0.119288, 3.565744], [3.09296, -0.417399, 12.773087], [7.651295, 5.752686, 12.781063], [4.509542, 1.60998, 12.766295], [4.006693, 5.252806, 12.777003], [6.074715, 3.678846, 12.994262], [4.812721, -0.113306, 10.971701], [6.862094, -1.62344, 11.046475], [3.797212, 6.995909, 11.043877], [5.830893, 5.425335, 11.043207], [2.760107, 1.403198, 11.046203], [4.070273, 5.206959, 9.244401], [6.077198, 3.682212, 9.244814], [3.026446, -0.369827, 9.246596], [7.602213, 5.690674, 9.245965], [4.55138, 1.673301, 9.247093], [5.829412, 5.427471, 7.445909], [7.820328, 3.931495, 7.446462], [4.810611, -0.111397, 7.520119], [6.862254, -1.62428, 7.445855], [3.796846, 6.99843, 7.447296], [7.64883, 5.756192, 5.715898], [4.505928, 1.606708, 5.717022], [4.002614, 5.252908, 5.720725], [6.072502, 3.681788, 5.497633], [3.091167, -0.417891, 5.713218]]}}, {"cell": "Σ5(100) twist boundary with one Ge", "site": "interstitial, 9 neighbours at 2.30–2.55 Å and the next at 3.08", "energy_from_the_grain_eV": 0.205, "k_mesh": [4, 4, 2], "energy_eV": -667419.0938665861, "stress_GPa": [[-0.5712, 0.1266, 0.119], [0.1266, -0.6046, 0.0728], [0.119, 0.0728, -1.3338]], "total_site_moment_bohr_magnetons": 0.0, "start_made_by": "relaxation in the learned potential PET-OMat", "start_angstrom": {"symbols": ["Cu", "Cu", "Cu", "Cu", "Cu", "Cu", "Cu", "Cu", "Cu", "Cu", "Cu", "Cu", "Cu", "Cu", "Cu", "Cu", "Cu", "Cu", "Cu", "Cu", "Cu", "Cu", "Cu", "Cu", "Cu", "Cu", "Cu", "Cu", "Cu", "Cu", "Cu", "Cu", "Cu", "Cu", "Cu", "Cu", "Cu", "Cu", "Cu", "Cu", "Cu", "Cu", "Cu", "Cu", "Cu", "Cu", "Cu", "Cu", "Cu", "Cu", "Cu", "Cu", "Cu", "Cu", "Cu", "Cu", "Cu", "Cu", "Cu", "Cu", "Cu", "Cu", "Cu", "Cu", "Cu", "Cu", "Cu", "Cu", "Cu", "Cu", "Cu", "Cu", "Cu", "Cu", "Cu", "Cu", "Cu", "Cu", "Cu", "Cu", "Cu", "Cu", "Cu", "Cu", "Cu", "Cu", "Cu", "Cu", "Cu", "Cu", "Cu", "Cu", "Cu", "Cu", "Cu", "Cu", "Cu", "Cu", "Cu", "Cu", "Ge"], "cell": [[7.587539, -2.52918, 0.0], [2.52918, 7.587539, 0.0], [0.0, 0.0, 18.470154]], "positions": [[7.237478, 2.686509, 14.950352], [2.118704, 2.619209, 14.985762], [2.243321, 5.119662, 14.807409], [9.702465, 5.288424, 14.815056], [7.303431, 0.207936, 14.974743], [8.533563, 3.942491, 16.656753], [3.448949, 3.946268, 16.676969], [5.946329, 1.419274, 16.642563], [0.895349, 1.389737, 16.721699], [8.522299, 1.441449, 16.71754], [9.754169, 5.201757, -0.005608], [7.221096, 0.166717, -0.018785], [7.236691, 2.685051, -0.00878], [2.199272, 2.67011, -0.019622], [2.194581, 5.219798, -0.006108], [0.902651, 1.411851, 1.718436], [8.516424, 1.427968, 1.719814], [8.522446, 3.947579, 1.789664], [3.468649, 3.926146, 1.762008], [5.942356, 1.422577, 1.801804], [2.144, 2.640949, 3.481318], [2.240055, 5.059432, 3.570017], [4.669518, 2.760894, 3.704676], [7.278084, 0.202384, 3.486744], [7.230715, 2.652412, 3.498338], [8.252249, 1.80711, 12.951745], [2.736927, 2.943805, 12.783573], [9.730642, 3.940919, 12.811083], [6.61607, -0.126798, 12.790383], [1.114808, 1.00868, 12.954564], [2.363044, 4.697972, 11.048805], [4.444473, 3.183053, 11.044306], [6.478224, 1.674023, 11.109581], [8.469989, 0.140937, 11.073229], [7.960669, 3.659667, 11.099484], [6.710764, -0.115897, 9.280637], [1.116135, 0.90063, 9.266426], [8.232336, 1.906929, 9.272291], [2.638857, 2.931453, 9.279035], [9.732171, 3.937119, 9.263248], [8.466285, 0.135647, 7.496984], [2.870267, 1.19679, 7.498782], [2.365477, 4.753338, 7.376602], [4.481465, 3.137689, 7.594214], [6.491107, 1.616291, 7.492964], [2.873539, 2.998458, 5.716925], [8.651947, 3.778309, 5.234897], [6.448762, -0.204722, 5.68756], [1.109791, 1.380088, 5.426055], [8.225992, 1.44272, 5.44953], [2.176122, 0.150881, 14.952822], [7.181493, 5.151542, 14.977884], [4.770749, 0.062888, 14.79827], [4.640062, 2.760749, 14.804079], [4.773127, 5.266304, 14.96825], [3.475332, 1.411005, 16.649722], [5.972624, -1.111893, 16.675576], [3.419598, 6.473261, 16.657191], [5.957418, 3.92392, 16.711254], [5.99213, 6.496477, 16.711848], [4.711656, 2.669324, -0.018051], [4.708751, 5.215926, -0.009748], [2.189127, 0.149757, -0.007081], [7.247644, 5.203674, -0.011385], [4.718442, 0.164924, -0.016214], [5.961815, 3.928274, 1.756143], [6.006106, 6.489357, 1.754413], [3.492089, 1.420891, 1.789358], [5.956035, -1.092113, 1.768153], [3.43229, 6.478674, 1.7716], [7.200339, 5.143601, 3.531372], [4.756212, 0.078613, 3.699447], [9.681069, 5.360393, 3.578693], [4.76967, 5.259407, 3.493478], [2.22517, 0.202952, 3.468731], [3.191143, -0.713616, 12.940177], [7.788764, 5.467759, 12.770883], [4.674153, 1.411229, 12.79597], [4.090348, 4.939428, 12.779938], [6.172787, 3.53261, 12.942188], [4.906017, -0.363173, 11.043151], [6.990601, -1.878948, 11.049717], [3.921083, 6.745122, 11.103709], [5.938169, 5.203154, 11.065195], [2.875807, 1.141815, 11.102207], [4.127283, 4.953843, 9.302773], [6.220044, 3.40056, 9.334834], [3.125948, -0.58638, 9.324023], [7.746905, 5.453828, 9.30696], [4.678354, 1.407941, 9.330541], [5.936158, 5.197976, 7.666651], [7.921802, 3.670996, 7.534968], [4.875674, -0.319439, 7.587042], [6.953469, -1.938867, 7.381965], [3.944712, 6.725234, 7.512884], [7.401696, 5.600527, 5.84619], [4.69277, 1.433355, 5.759699], [4.496148, 4.738391, 5.80676], [6.321958, 3.270056, 5.657329], [3.123331, -0.437558, 5.657899], [3.340691, 6.619035, 5.162744]]}, "relaxed_by_dft_angstrom": {"symbols": ["Cu", "Cu", "Cu", "Cu", "Cu", "Cu", "Cu", "Cu", "Cu", "Cu", "Cu", "Cu", "Cu", "Cu", "Cu", "Cu", "Cu", "Cu", "Cu", "Cu", "Cu", "Cu", "Cu", "Cu", "Cu", "Cu", "Cu", "Cu", "Cu", "Cu", "Cu", "Cu", "Cu", "Cu", "Cu", "Cu", "Cu", "Cu", "Cu", "Cu", "Cu", "Cu", "Cu", "Cu", "Cu", "Cu", "Cu", "Cu", "Cu", "Cu", "Cu", "Cu", "Cu", "Cu", "Cu", "Cu", "Cu", "Cu", "Cu", "Cu", "Cu", "Cu", "Cu", "Cu", "Cu", "Cu", "Cu", "Cu", "Cu", "Cu", "Cu", "Cu", "Cu", "Cu", "Cu", "Cu", "Cu", "Cu", "Cu", "Cu", "Cu", "Cu", "Cu", "Cu", "Cu", "Cu", "Cu", "Cu", "Cu", "Cu", "Cu", "Cu", "Cu", "Cu", "Cu", "Cu", "Cu", "Cu", "Cu", "Cu", "Ge"], "cell": [[7.587539, -2.52918, 0.0], [2.52918, 7.587539, 0.0], [0.0, 0.0, 18.470154]], "positions": [[7.236513, 2.689025, 14.955654], [2.117502, 2.619694, 14.987113], [2.240298, 5.126544, 14.807867], [9.705323, 5.28315, 14.815324], [7.305295, 0.208778, 14.97382], [8.532032, 3.943167, 16.659203], [3.447387, 3.947503, 16.677456], [5.947954, 1.420591, 16.639751], [0.894199, 1.390867, 16.724773], [8.522855, 1.442586, 16.719322], [9.755315, 5.201707, -0.003369], [7.219811, 0.169679, -0.019635], [7.233442, 2.688102, -0.011932], [2.199691, 2.670066, -0.021321], [2.194639, 5.222421, -0.002855], [0.905573, 1.414166, 1.717197], [8.512271, 1.429262, 1.714848], [8.518749, 3.950935, 1.789511], [3.467537, 3.922095, 1.761016], [5.940931, 1.42641, 1.801735], [2.138234, 2.642118, 3.486336], [2.226922, 5.06551, 3.549828], [4.666863, 2.751082, 3.70211], [7.281684, 0.207775, 3.4875], [7.22943, 2.663166, 3.496029], [8.248824, 1.813075, 12.952134], [2.737522, 2.947742, 12.788024], [9.73343, 3.941372, 12.805744], [6.614815, -0.129818, 12.794003], [1.118533, 1.003227, 12.955137], [2.365196, 4.695531, 11.049331], [4.44261, 3.187699, 11.042469], [6.477184, 1.669362, 11.107886], [8.4699, 0.140047, 11.079953], [7.962962, 3.65978, 11.10207], [6.71272, -0.114897, 9.280924], [1.116198, 0.900922, 9.267656], [8.230838, 1.90631, 9.275609], [2.636493, 2.931621, 9.27886], [9.732096, 3.936617, 9.267174], [8.46723, 0.13587, 7.491743], [2.868889, 1.194845, 7.498747], [2.368154, 4.749594, 7.388832], [4.482596, 3.131555, 7.602911], [6.492954, 1.614191, 7.491978], [2.862851, 2.992867, 5.723802], [8.665228, 3.779503, 5.2381], [6.446256, -0.204744, 5.687863], [1.108483, 1.362567, 5.431931], [8.220705, 1.441743, 5.445925], [2.175788, 0.149839, 14.958584], [7.181195, 5.154076, 14.978962], [4.766788, 0.068772, 14.799889], [4.641648, 2.75779, 14.804989], [4.772222, 5.26706, 14.966932], [3.47314, 1.409307, 16.648942], [5.974084, -1.110989, 16.674234], [3.420296, 6.474468, 16.658008], [5.954469, 3.927664, 16.711903], [5.991967, 6.493929, 16.715082], [4.709398, 2.666834, -0.023487], [4.704935, 5.216408, -0.007252], [2.190641, 0.149087, -0.00592], [7.249946, 5.204601, -0.012091], [4.72017, 0.166053, -0.020749], [5.959207, 3.929591, 1.751951], [6.008459, 6.488506, 1.752234], [3.491485, 1.420051, 1.787365], [5.958283, -1.088072, 1.76642], [3.435412, 6.48087, 1.778163], [7.20346, 5.149561, 3.532855], [4.763187, 0.083832, 3.696664], [9.685954, 5.363523, 3.571675], [4.771037, 5.251098, 3.493885], [2.233733, 0.204005, 3.467576], [3.188803, -0.704056, 12.936967], [7.787672, 5.466489, 12.772797], [4.675684, 1.41226, 12.791062], [4.093739, 4.940357, 12.780043], [6.174982, 3.524626, 12.93862], [4.906011, -0.367085, 11.042217], [6.989238, -1.876803, 11.050613], [3.920519, 6.746162, 11.105467], [5.938828, 5.203893, 11.064063], [2.877448, 1.147813, 11.100813], [4.129231, 4.959168, 9.298507], [6.221576, 3.400042, 9.336158], [3.121562, -0.584797, 9.321633], [7.744372, 5.450561, 9.306507], [4.678242, 1.406675, 9.334679], [5.935281, 5.199153, 7.663435], [7.922361, 3.668472, 7.535152], [4.8733, -0.315524, 7.590677], [6.947096, -1.929535, 7.39949], [3.936992, 6.730804, 7.497762], [7.408793, 5.597055, 5.85086], [4.688005, 1.435209, 5.76237], [4.491458, 4.722385, 5.812107], [6.32865, 3.269089, 5.661355], [3.127823, -0.448487, 5.662651], [3.357784, 6.599686, 5.12896]]}}], "run_times": ["r²SCAN equation of state in the DFT code (1 atoms): 16 s on 16 vCPUs (Intel Xeon).", "vibrations with the learned potential PET-OMat (108 atoms): 66 s on 16 vCPUs (Intel Xeon).", "search for sites, and vibrations, with the learned potential PET-OMat, 4 runs (88 to 108 atoms): 74 to 206 s each on 16 vCPUs (Intel Xeon).", "r²SCAN relaxation, 16 runs (88 to 108 atoms): 35 to 771 s each on 16 vCPUs (AMD EPYC, Intel Xeon).", "search for the boundary's structure with the learned potential PET-OMat, 3 runs (88 to 100 atoms): 44 to 54 s each on 16 vCPUs (Intel Xeon)."]}